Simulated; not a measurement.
{"material": "H in Ti at 750 K", "family": "solutes at the grain boundaries of liners, plugs and other chip metals", "design": {"metal": "Ti", "solute": "H", "kelvin": 750}, "subject": "A solute's segregation to high-angle grain boundaries of a metal", "method": "The DFT code: r²SCAN with PAW at 420 eV and Gaussian smearing of 0.2 eV, extrapolated to none, with spin where the host is Co, and a starting spin on solutes that may keep one. One solute lies in a crystal of 96 to 128 atoms, or at one of three high-angle boundaries in a periodic bicrystal of 80 to 112. The learned potential PET-OMat (or PET-MAD, for Ti, and for O and F in Co, Mo and W) picks up to four sites at each, and DFT relaxes them. The boundaries' widths, the harmonic vibrations and the thermal expansion come from such a potential. White and Coghlan's isotherm combines the sites. Each energy is corrected, from DFT's stress, for the strain that the cell would release if the grain could swell or the boundary widen. The boundary's stiffness is the potential's.", "check_against_measurements": {"summary": "No usable free energy of one solute was found measured in any of these metals, so the checks are on others. On fourteen pairs in Cu, Ni, Al, Pt and Nb, the change between two solutes was 0.28 eV off, against 0.46 for predicting no change, and on ten in Fe it was 0.55 against 0.35, mostly since P and S were 1.1 and 0.7 eV too strong, with nearly every large change in the right direction. The measured values were about 0.6 of ours, so the error grows with the strength. Four pairs in hcp metals were checked, which is too few for a verdict. Ca and Y in Mg (−0.37 and −0.25 eV) were near the −0.32 and −0.27 that we derived from single boundaries' profiles (Mouhib 2024, whose own value from the peak is about −0.16, and Robson 2016). Co and Cr in Zr were too strong by 1.2 and 0.5 eV, against tracer diffusion's −0.07 and 0 (Corvalán Moya 2007), and the cause is unchecked. In an as-grown Ru film, which needn't be at equilibrium, one impurity that segregates in our calculation wasn't enriched at the boundaries (Wang and co-workers). Nothing checks the deepest site or the added volume, and the clean boundaries' energies, which the reports print, failed a check against hot metals, by threefold in W and Mo.", "properties": {"free energy of segregation to the boundaries": {"bar": "unchecked", "least_change_taken_as_resolved": "0.7 eV"}}, "failed": {"a clean boundary's energy": "an error in a change of 0.60 in the logarithm, against a bar of 0.30 and 0.50 for predicting no change"}}, "limits": "Three ordered boundaries stand for a polycrystal's. The sites fill independently, so solutes neither attract nor repel one another, beyond their own images 5 to 10 Å away. Whether the solute would dissolve or precipitate isn't tested. A site is set aside if the boundary rebuilds around it and stays so without the solute. In the small cell one grain can slide about 1 Å towards a solute. Such sites are kept, and their number is rough. A solute with no preference comes out near −0.05 eV, since the sites that are counted can make several monolayers. The boundaries in Ti, hcp Co and Au include twins or other boundaries of low energy, since some that are more general rebuild in the potential. r²SCAN in the DFT code gives hcp Co a fault of −75 mJ/m², against a measured 27 (Korner 1983), and magnetises Pd, which is held nonmagnetic here. The causes are unchecked. A solute with spin starts from one state in each cell, and no lower one is sought. In test cells of non-magnetic metals, of which only Cu's had a grain boundary, other starts lowered none by more than 0.13 eV, except Co in Au (0.7 eV). At the twist boundaries of Ti and hcp Co, the k-mesh lacks some of the cell's symmetry along its long axis, which the DFT code may warn of. The effect wasn't measured.", "values": [{"property": "volume that one dissolved atom adds", "value": 1.585, "unit": "Å³"}, {"property": "free energy of segregation to the boundaries", "value": -0.044, "unit": "eV"}, {"property": "segregation energy at the deepest site that was calculated", "value": -0.182, "unit": "eV"}], "free_energy_of_segregation_eV_by_kelvin": {"400": -0.079, "500": -0.069, "600": -0.059, "700": -0.049, "800": -0.039, "900": -0.03}, "report": "Ti is hcp here, with a = 2.935 Å, c = 4.637 Å and a bulk modulus of 118 GPa.\nIn the grain, H (interstitial, 6 neighbours at 2.08 Å and the next at 3.60) changes the volume by +1.59 Å³, or +9% of one Ti atom's. The learned potential PET-MAD relaxed that cell, and r²SCAN relaxed it further.\nAnother site there (interstitial, 4 neighbours at 1.83–1.89 Å and the next at 2.85) is 0.08 eV higher.\nThe energy to move one H from the grain to each site, without vibrations, so that a negative one attracts it. The learned potential PET-MAD picked and first relaxed these sites, and r²SCAN in the DFT code relaxed them further wherever its forces asked for that. A site's number names a place in that clean boundary, and is the same for every solute in this metal. Its count can take in other sites that are nearly alike.\n  Σ13(31-40) tilt, clean 0.84 J/m² at 0 K:\n    -0.11 eV, counted as 4.1 sites/nm² (interstitial, 6 neighbours at 2.02–2.23 Å and the next at 3.30)\n    -0.10 eV, counted as 6.1 sites/nm² (interstitial, 6 neighbours at 2.03–2.29 Å and the next at 3.37)\n    -0.07 eV, counted as 4.1 sites/nm² (interstitial, with like sites only 2.93 Å apart, 6 neighbours at 2.05–2.17 Å and the next at 3.43)\n    +0.43 eV, counted as 2.0 sites/nm² (in place of one Ti, 0.8 Å from site 1, 4 neighbours at 1.90–1.98 Å and the next at 2.87)\n    Sites set aside, since the metal stayed rebuilt in the potential once the solute was gone: 1.\n  (10-11) twin, clean 0.12 J/m² at 0 K:\n    -0.07 eV, counted as 12.9 sites/nm² (interstitial, with like sites only 2.94 Å apart, 6 neighbours at 2.04–2.28 Å and the next at 3.50)\n    -0.01 eV, counted as 6.4 sites/nm² (interstitial, with like sites only 2.94 Å apart, 6 neighbours at 2.07–2.13 Å and the next at 3.45)\n    +0.01 eV, counted as 3.2 sites/nm² (interstitial, with like sites only 2.92 Å apart, 6 neighbours at 2.05–2.16 Å and the next at 3.45), with an unstable mode in the potential\n  Σ7(0001) twist, clean 0.39 J/m² at 0 K:\n    -0.18 eV, counted as 3.8 sites/nm² (interstitial, 6 neighbours at 2.08–2.13 Å and the next at 3.50)\n    -0.15 eV, counted as 11.5 sites/nm² (interstitial, 6 neighbours at 2.03–2.12 Å and the next at 3.52)\n    -0.09 eV, counted as 26.8 sites/nm² (interstitial, 6 neighbours at 2.07–2.10 Å and the next at 3.50)\nTo the three boundaries together, at 750 K and a quarter of a monolayer, the free energy of segregation is -0.04 eV. It would be -0.13 without the vibrations and thermal expansion, which are the learned potential's, on the structures that it relaxed.", "cells": [{"cell": "clean grain", "k_mesh": [5, 5, 4], "energy_eV": -240419.26746947475, "stress_GPa": [[-0.0823, -0.0, 0.0], [-0.0, -0.0823, 0.0], [0.0, 0.0, -0.0944]], "total_site_moment_bohr_magnetons": 0.0, "start_made_by": "the ideal lattice", "start_angstrom": {"symbols": ["Ti", "Ti", "Ti", "Ti", "Ti", "Ti", "Ti", "Ti", "Ti", "Ti", "Ti", "Ti", "Ti", "Ti", "Ti", "Ti", "Ti", "Ti", "Ti", "Ti", "Ti", "Ti", "Ti", "Ti", "Ti", "Ti", "Ti", "Ti", "Ti", "Ti", "Ti", "Ti", "Ti", "Ti", "Ti", "Ti", "Ti", "Ti", "Ti", "Ti", "Ti", "Ti", "Ti", "Ti", "Ti", "Ti", "Ti", "Ti", "Ti", "Ti", "Ti", "Ti", "Ti", "Ti", "Ti", "Ti", "Ti", "Ti", "Ti", "Ti", "Ti", "Ti", "Ti", "Ti", "Ti", "Ti", "Ti", "Ti", "Ti", "Ti", "Ti", "Ti", "Ti", "Ti", "Ti", "Ti", "Ti", "Ti", "Ti", "Ti", "Ti", "Ti", "Ti", "Ti", "Ti", "Ti", "Ti", "Ti", "Ti", "Ti", "Ti", "Ti", "Ti", "Ti", "Ti", "Ti"], "cell": [[11.7404, 0.0, 0.0], [-5.8702, 10.167485, 0.0], [0.0, 0.0, 13.9107]], "positions": [[0.0, 0.0, 0.0], [0.0, 1.694581, 2.31845], [0.0, 0.0, 4.6369], [0.0, 1.694581, 6.95535], [0.0, 0.0, 9.2738], [0.0, 1.694581, 11.59225], [-1.46755, 2.541871, 0.0], [-1.46755, 4.236452, 2.31845], [-1.46755, 2.541871, 4.6369], [-1.46755, 4.236452, 6.95535], [-1.46755, 2.541871, 9.2738], [-1.46755, 4.236452, 11.59225], [-2.9351, 5.083742, 0.0], [-2.9351, 6.778323, 2.31845], [-2.9351, 5.083742, 4.6369], [-2.9351, 6.778323, 6.95535], [-2.9351, 5.083742, 9.2738], [-2.9351, 6.778323, 11.59225], [-4.40265, 7.625613, 0.0], [-4.40265, 9.320194, 2.31845], [-4.40265, 7.625613, 4.6369], [-4.40265, 9.320194, 6.95535], [-4.40265, 7.625613, 9.2738], [-4.40265, 9.320194, 11.59225], [2.9351, 0.0, 0.0], [2.9351, 1.694581, 2.31845], [2.9351, 0.0, 4.6369], [2.9351, 1.694581, 6.95535], [2.9351, 0.0, 9.2738], [2.9351, 1.694581, 11.59225], [1.46755, 2.541871, 0.0], [1.46755, 4.236452, 2.31845], [1.46755, 2.541871, 4.6369], [1.46755, 4.236452, 6.95535], [1.46755, 2.541871, 9.2738], [1.46755, 4.236452, 11.59225], [0.0, 5.083742, 0.0], [0.0, 6.778323, 2.31845], [0.0, 5.083742, 4.6369], [0.0, 6.778323, 6.95535], [0.0, 5.083742, 9.2738], [0.0, 6.778323, 11.59225], [-1.46755, 7.625613, 0.0], [-1.46755, 9.320194, 2.31845], [-1.46755, 7.625613, 4.6369], [-1.46755, 9.320194, 6.95535], [-1.46755, 7.625613, 9.2738], [-1.46755, 9.320194, 11.59225], [5.8702, 0.0, 0.0], [5.8702, 1.694581, 2.31845], [5.8702, 0.0, 4.6369], [5.8702, 1.694581, 6.95535], [5.8702, 0.0, 9.2738], [5.8702, 1.694581, 11.59225], [4.40265, 2.541871, 0.0], [4.40265, 4.236452, 2.31845], [4.40265, 2.541871, 4.6369], [4.40265, 4.236452, 6.95535], [4.40265, 2.541871, 9.2738], [4.40265, 4.236452, 11.59225], [2.9351, 5.083742, 0.0], [2.9351, 6.778323, 2.31845], [2.9351, 5.083742, 4.6369], [2.9351, 6.778323, 6.95535], [2.9351, 5.083742, 9.2738], [2.9351, 6.778323, 11.59225], [1.46755, 7.625613, 0.0], [1.46755, 9.320194, 2.31845], [1.46755, 7.625613, 4.6369], [1.46755, 9.320194, 6.95535], [1.46755, 7.625613, 9.2738], [1.46755, 9.320194, 11.59225], [8.8053, 0.0, 0.0], [8.8053, 1.694581, 2.31845], [8.8053, 0.0, 4.6369], [8.8053, 1.694581, 6.95535], [8.8053, 0.0, 9.2738], [8.8053, 1.694581, 11.59225], [7.33775, 2.541871, 0.0], [7.33775, 4.236452, 2.31845], [7.33775, 2.541871, 4.6369], [7.33775, 4.236452, 6.95535], [7.33775, 2.541871, 9.2738], [7.33775, 4.236452, 11.59225], [5.8702, 5.083742, 0.0], [5.8702, 6.778323, 2.31845], [5.8702, 5.083742, 4.6369], [5.8702, 6.778323, 6.95535], [5.8702, 5.083742, 9.2738], [5.8702, 6.778323, 11.59225], [4.40265, 7.625613, 0.0], [4.40265, 9.320194, 2.31845], [4.40265, 7.625613, 4.6369], [4.40265, 9.320194, 6.95535], [4.40265, 7.625613, 9.2738], [4.40265, 9.320194, 11.59225]]}, "relaxed_by_dft_angstrom": {"symbols": ["Ti", "Ti", "Ti", "Ti", "Ti", "Ti", "Ti", "Ti", "Ti", "Ti", "Ti", "Ti", "Ti", "Ti", "Ti", "Ti", "Ti", "Ti", "Ti", "Ti", "Ti", "Ti", "Ti", "Ti", "Ti", "Ti", "Ti", "Ti", "Ti", "Ti", "Ti", "Ti", "Ti", "Ti", "Ti", "Ti", "Ti", "Ti", "Ti", "Ti", "Ti", "Ti", "Ti", "Ti", "Ti", "Ti", "Ti", "Ti", "Ti", "Ti", "Ti", "Ti", "Ti", "Ti", "Ti", "Ti", "Ti", "Ti", "Ti", "Ti", "Ti", "Ti", "Ti", "Ti", "Ti", "Ti", "Ti", "Ti", "Ti", "Ti", "Ti", "Ti", "Ti", "Ti", "Ti", "Ti", "Ti", "Ti", "Ti", "Ti", "Ti", "Ti", "Ti", "Ti", "Ti", "Ti", "Ti", "Ti", "Ti", "Ti", "Ti", "Ti", "Ti", "Ti", "Ti", "Ti"], "cell": [[11.7404, 0.0, 0.0], [-5.8702, 10.167485, 0.0], [0.0, 0.0, 13.9107]], "positions": [[-0.0, -0.0, -0.0], [0.0, 1.694581, 2.31845], [-0.0, -0.0, 4.6369], [0.0, 1.694581, 6.95535], [-0.0, -0.0, 9.2738], [0.0, 1.694581, 11.59225], [-1.46755, 2.541871, -0.0], [-1.46755, 4.236452, 2.31845], [-1.46755, 2.541871, 4.6369], [-1.46755, 4.236452, 6.95535], [-1.46755, 2.541871, 9.2738], [-1.46755, 4.236452, 11.59225], [-2.9351, 5.083742, -0.0], [-2.9351, 6.778323, 2.31845], [-2.9351, 5.083742, 4.6369], [-2.9351, 6.778323, 6.95535], [-2.9351, 5.083742, 9.2738], [-2.9351, 6.778323, 11.59225], [-4.40265, 7.625613, -0.0], [-4.40265, 9.320194, 2.31845], [-4.40265, 7.625613, 4.6369], [-4.40265, 9.320194, 6.95535], [-4.40265, 7.625613, 9.2738], [-4.40265, 9.320194, 11.59225], [2.9351, -0.0, -0.0], [2.9351, 1.694581, 2.31845], [2.9351, -0.0, 4.6369], [2.9351, 1.694581, 6.95535], [2.9351, -0.0, 9.2738], [2.9351, 1.694581, 11.59225], [1.46755, 2.541871, -0.0], [1.46755, 4.236452, 2.31845], [1.46755, 2.541871, 4.6369], [1.46755, 4.236452, 6.95535], [1.46755, 2.541871, 9.2738], [1.46755, 4.236452, 11.59225], [-0.0, 5.083742, -0.0], [-0.0, 6.778323, 2.31845], [-0.0, 5.083742, 4.6369], [-0.0, 6.778323, 6.95535], [-0.0, 5.083742, 9.2738], [-0.0, 6.778323, 11.59225], [-1.46755, 7.625613, -0.0], [-1.46755, 9.320194, 2.31845], [-1.46755, 7.625613, 4.6369], [-1.46755, 9.320194, 6.95535], [-1.46755, 7.625613, 9.2738], [-1.46755, 9.320194, 11.59225], [5.8702, -0.0, -0.0], [5.8702, 1.694581, 2.31845], [5.8702, -0.0, 4.6369], [5.8702, 1.694581, 6.95535], [5.8702, -0.0, 9.2738], [5.8702, 1.694581, 11.59225], [4.40265, 2.541871, -0.0], [4.40265, 4.236452, 2.31845], [4.40265, 2.541871, 4.6369], [4.40265, 4.236452, 6.95535], [4.40265, 2.541871, 9.2738], [4.40265, 4.236452, 11.59225], [2.9351, 5.083742, -0.0], [2.9351, 6.778323, 2.31845], [2.9351, 5.083742, 4.6369], [2.9351, 6.778323, 6.95535], [2.9351, 5.083742, 9.2738], [2.9351, 6.778323, 11.59225], [1.46755, 7.625613, -0.0], [1.46755, 9.320194, 2.31845], [1.46755, 7.625613, 4.6369], [1.46755, 9.320194, 6.95535], [1.46755, 7.625613, 9.2738], [1.46755, 9.320194, 11.59225], [8.8053, -0.0, -0.0], [8.8053, 1.694581, 2.31845], [8.8053, -0.0, 4.6369], [8.8053, 1.694581, 6.95535], [8.8053, -0.0, 9.2738], [8.8053, 1.694581, 11.59225], [7.33775, 2.541871, -0.0], [7.33775, 4.236452, 2.31845], [7.33775, 2.541871, 4.6369], [7.33775, 4.236452, 6.95535], [7.33775, 2.541871, 9.2738], [7.33775, 4.236452, 11.59225], [5.8702, 5.083742, -0.0], [5.8702, 6.778323, 2.31845], [5.8702, 5.083742, 4.6369], [5.8702, 6.778323, 6.95535], [5.8702, 5.083742, 9.2738], [5.8702, 6.778323, 11.59225], [4.40265, 7.625613, -0.0], [4.40265, 9.320194, 2.31845], [4.40265, 7.625613, 4.6369], [4.40265, 9.320194, 6.95535], [4.40265, 7.625613, 9.2738], [4.40265, 9.320194, 11.59225]]}}, {"cell": "grain with one H", "site": "interstitial, 6 neighbours at 2.08 Å and the next at 3.60", "energy_from_the_grain_eV": 0.0, "k_mesh": [5, 5, 4], "energy_eV": -240435.74475884723, "stress_GPa": [[-0.1849, -0.0, -0.0], [-0.0, -0.1849, -0.0], [-0.0, -0.0, -0.2257]], "total_site_moment_bohr_magnetons": 0.0, "start_made_by": "relaxation in the learned potential PET-MAD", "start_angstrom": {"symbols": ["Ti", "Ti", "Ti", "Ti", "Ti", "Ti", "Ti", "Ti", "Ti", "Ti", "Ti", "Ti", "Ti", "Ti", "Ti", "Ti", "Ti", "Ti", "Ti", "Ti", "Ti", "Ti", "Ti", "Ti", "Ti", "Ti", "Ti", "Ti", "Ti", "Ti", "Ti", "Ti", "Ti", "Ti", "Ti", "Ti", "Ti", "Ti", "Ti", "Ti", "Ti", "Ti", "Ti", "Ti", "Ti", "Ti", "Ti", "Ti", "Ti", "Ti", "Ti", "Ti", "Ti", "Ti", "Ti", "Ti", "Ti", "Ti", "Ti", "Ti", "Ti", "Ti", "Ti", "Ti", "Ti", "Ti", "Ti", "Ti", "Ti", "Ti", "Ti", "Ti", "Ti", "Ti", "Ti", "Ti", "Ti", "Ti", "Ti", "Ti", "Ti", "Ti", "Ti", "Ti", "Ti", "Ti", "Ti", "Ti", "Ti", "Ti", "Ti", "Ti", "Ti", "Ti", "Ti", "Ti", "H"], "cell": [[11.7404, 0.0, 0.0], [-5.8702, 10.167485, 0.0], [0.0, 0.0, 13.9107]], "positions": [[-0.022683, -0.00948, -0.010688], [-0.022683, 1.71184, 2.33865], [0.001973, 0.004755, 4.638481], [0.000793, 1.698286, 6.962463], [0.000793, 0.004074, 9.276199], [0.001973, 1.697605, 11.600181], [-1.471216, 2.548151, 0.00625], [-1.466162, 4.23536, 2.326236], [-1.470383, 2.54767, 4.648911], [-1.466244, 4.241749, 6.963252], [-1.468232, 2.546428, 9.280866], [-1.463663, 4.238528, 11.601141], [-2.933072, 5.088529, 0.007181], [-2.938483, 6.785495, 2.326236], [-2.934924, 5.08746, 4.645212], [-2.932991, 6.78223, 6.963252], [-2.935454, 5.087154, 9.282555], [-2.93449, 6.786075, 11.601141], [-4.402176, 7.624723, 0.00625], [-4.402176, 9.297345, 2.33865], [-4.402176, 7.625684, 4.648911], [-4.402176, 9.324452, 6.962463], [-4.402176, 7.628169, 9.280866], [-4.402176, 9.325814, 11.600181], [2.958731, -0.00948, -0.010688], [2.958731, 1.71184, 2.33865], [2.934075, 0.004755, 4.638481], [2.935255, 1.698286, 6.962463], [2.935255, 0.004074, 9.276199], [2.934075, 1.697605, 11.600181], [1.468024, 2.5725, -0.010688], [1.468024, 4.245122, 2.321712], [1.468024, 2.54403, 4.638481], [1.468024, 4.241676, 6.957796], [1.468024, 2.545392, 9.276199], [1.468024, 4.24416, 11.58975], [0.004331, 5.08435, 0.001726], [-0.00108, 6.781316, 2.320781], [0.000338, 5.083769, 4.637521], [0.001302, 6.782691, 6.956106], [-0.001161, 5.087615, 9.27541], [0.000772, 6.782385, 11.593449], [-1.46799, 7.634485, 0.001726], [-1.462936, 9.321694, 2.321712], [-1.470489, 7.631316, 4.637521], [-1.46592, 9.323417, 6.957796], [-1.467908, 7.628095, 9.27541], [-1.463769, 9.322175, 11.58975], [5.865903, 0.00219, 0.001726], [5.865903, 1.70017, 2.326236], [5.867397, 0.005939, 4.637521], [5.871477, 1.697046, 6.963252], [5.871477, 0.005314, 9.27541], [5.867397, 1.696421, 11.601141], [4.407264, 2.548151, 0.00625], [4.40221, 4.23536, 2.326236], [4.406431, 2.54767, 4.648911], [4.402292, 4.241749, 6.963252], [4.40428, 2.546428, 9.280866], [4.399711, 4.238528, 11.601141], [2.931717, 5.08435, 0.001726], [2.937128, 6.781316, 2.320781], [2.93571, 5.083769, 4.637521], [2.934746, 6.782691, 6.956106], [2.937209, 5.087615, 9.27541], [2.935276, 6.782385, 11.593449], [1.468024, 7.629503, 0.003523], [1.468024, 9.325878, 2.320781], [1.468024, 7.629503, 4.635585], [1.468024, 9.323128, 6.956106], [1.468024, 7.629503, 9.276324], [1.468024, 9.323739, 11.593449], [8.810545, 0.00219, 0.001726], [8.810545, 1.70017, 2.326236], [8.809051, 0.005939, 4.637521], [8.804971, 1.697046, 6.963252], [8.804971, 0.005314, 9.27541], [8.809051, 1.696421, 11.601141], [7.338224, 2.543967, 0.007181], [7.338224, 4.240341, 2.324438], [7.338224, 2.546105, 4.645212], [7.338224, 4.240341, 6.962338], [7.338224, 2.546717, 9.282555], [7.338224, 4.240341, 11.603077], [5.86912, 5.088529, 0.007181], [5.874531, 6.785495, 2.326236], [5.870972, 5.08746, 4.645212], [5.869039, 6.78223, 6.963252], [5.871502, 5.087154, 9.282555], [5.870538, 6.786075, 11.601141], [4.404038, 7.634485, 0.001726], [4.398984, 9.321694, 2.321712], [4.406537, 7.631316, 4.637521], [4.401968, 9.323417, 6.957796], [4.403956, 7.628095, 9.27541], [4.399817, 9.322175, 11.58975], [1.468024, 0.85118, 1.163981]]}, "relaxed_by_dft_angstrom": {"symbols": ["Ti", "Ti", "Ti", "Ti", "Ti", "Ti", "Ti", "Ti", "Ti", "Ti", "Ti", "Ti", "Ti", "Ti", "Ti", "Ti", "Ti", "Ti", "Ti", "Ti", "Ti", "Ti", "Ti", "Ti", "Ti", "Ti", "Ti", "Ti", "Ti", "Ti", "Ti", "Ti", "Ti", "Ti", "Ti", "Ti", "Ti", "Ti", "Ti", "Ti", "Ti", "Ti", "Ti", "Ti", "Ti", "Ti", "Ti", "Ti", "Ti", "Ti", "Ti", "Ti", "Ti", "Ti", "Ti", "Ti", "Ti", "Ti", "Ti", "Ti", "Ti", "Ti", "Ti", "Ti", "Ti", "Ti", "Ti", "Ti", "Ti", "Ti", "Ti", "Ti", "Ti", "Ti", "Ti", "Ti", "Ti", "Ti", "Ti", "Ti", "Ti", "Ti", "Ti", "Ti", "Ti", "Ti", "Ti", "Ti", "Ti", "Ti", "Ti", "Ti", "Ti", "Ti", "Ti", "Ti", "H"], "cell": [[11.7404, 0.0, 0.0], [-5.8702, 10.167485, 0.0], [0.0, 0.0, 13.9107]], "positions": [[-0.033303, -0.015612, 0.009135], [-0.033303, 1.717972, 2.318826], [0.000941, 0.004159, 4.636832], [0.003607, 1.696662, 6.958334], [0.003607, 0.005698, 9.280328], [0.000941, 1.698201, 11.60183], [-1.481699, 2.554203, -0.007139], [-1.466655, 4.234366, 2.330418], [-1.466659, 2.54552, 4.650058], [-1.46901, 4.243047, 6.964246], [-1.461214, 2.542376, 9.277871], [-1.468815, 4.244352, 11.592627], [-2.927715, 5.091622, 0.005581], [-2.93959, 6.785565, 2.330418], [-2.937345, 5.086062, 4.641513], [-2.93325, 6.779185, 6.964246], [-2.938171, 5.085585, 9.278515], [-2.932022, 6.778702, 11.592627], [-4.402176, 7.612618, -0.007139], [-4.402176, 9.285081, 2.318826], [-4.402176, 7.629985, 4.650058], [-4.402176, 9.327702, 6.958334], [-4.402176, 7.636272, 9.277871], [-4.402176, 9.324623, 11.60183], [2.969351, -0.015612, 0.009135], [2.969351, 1.717972, 2.318826], [2.935107, 0.004159, 4.636832], [2.932441, 1.696662, 6.958334], [2.932441, 0.005698, 9.280328], [2.935107, 1.698201, 11.60183], [1.468024, 2.584764, 0.009135], [1.468024, 4.257227, 2.335101], [1.468024, 2.545222, 4.636832], [1.468024, 4.233573, 6.96079], [1.468024, 2.542143, 9.280328], [1.468024, 4.23986, 11.588603], [0.005438, 5.08428, -0.002456], [-0.006437, 6.778223, 2.32238], [-0.00213, 5.091143, 4.646035], [0.004019, 6.784259, 6.960147], [-0.000902, 5.09066, 9.274416], [0.003193, 6.783783, 11.597149], [-1.467497, 7.635478, -0.002456], [-1.452453, 9.315641, 2.335101], [-1.465337, 7.625493, 4.646035], [-1.472938, 9.327469, 6.96079], [-1.465142, 7.626798, 9.274416], [-1.467493, 9.324325, 11.588603], [5.865289, 0.001266, -0.002456], [5.865289, 1.701093, 2.330418], [5.875017, 0.004389, 4.646035], [5.873984, 1.698793, 6.964246], [5.873984, 0.003567, 9.274416], [5.875017, 1.697971, 11.592627], [4.417747, 2.554203, -0.007139], [4.402703, 4.234366, 2.330418], [4.402707, 2.54552, 4.650058], [4.405058, 4.243047, 6.964246], [4.397262, 2.542376, 9.277871], [4.404863, 4.244352, 11.592627], [2.93061, 5.08428, -0.002456], [2.942485, 6.778223, 2.32238], [2.938178, 5.091143, 4.646035], [2.932029, 6.784259, 6.960147], [2.93695, 5.09066, 9.274416], [2.932855, 6.783783, 11.597149], [1.468024, 7.629503, 0.010036], [1.468024, 9.332064, 2.32238], [1.468024, 7.629503, 4.630861], [1.468024, 9.319991, 6.960147], [1.468024, 7.629503, 9.279588], [1.468024, 9.320944, 11.597149], [8.811159, 0.001266, -0.002456], [8.811159, 1.701093, 2.330418], [8.801431, 0.004389, 4.646035], [8.802464, 1.698793, 6.964246], [8.802464, 0.003567, 9.274416], [8.801431, 1.697971, 11.592627], [7.338224, 2.537781, 0.005581], [7.338224, 4.240342, 2.317926], [7.338224, 2.548901, 4.641513], [7.338224, 4.240342, 6.959074], [7.338224, 2.549854, 9.278515], [7.338224, 4.240342, 11.607801], [5.863763, 5.091622, 0.005581], [5.875638, 6.785565, 2.330418], [5.873393, 5.086062, 4.641513], [5.869298, 6.779185, 6.964246], [5.874219, 5.085585, 9.278515], [5.86807, 6.778702, 11.592627], [4.403545, 7.635478, -0.002456], [4.388501, 9.315641, 2.335101], [4.401385, 7.625493, 4.646035], [4.408986, 9.327469, 6.96079], [4.40119, 7.626798, 9.274416], [4.403541, 9.324325, 11.588603], [1.468024, 0.85118, 1.163981]]}}, {"cell": "grain with one H", "site": "interstitial, 4 neighbours at 1.83–1.89 Å and the next at 2.85", "energy_from_the_grain_eV": 0.083, "k_mesh": [5, 5, 4], "energy_eV": -240435.66042830312, "stress_GPa": [[-0.2974, -0.0, -0.0], [-0.0, -0.2974, 0.0], [-0.0, 0.0, -0.3463]], "total_site_moment_bohr_magnetons": 0.0, "start_made_by": "relaxation in the learned potential PET-MAD", "start_angstrom": {"symbols": ["Ti", "Ti", "Ti", "Ti", "Ti", "Ti", "Ti", "Ti", "Ti", "Ti", "Ti", "Ti", "Ti", "Ti", "Ti", "Ti", "Ti", "Ti", "Ti", "Ti", "Ti", "Ti", "Ti", "Ti", "Ti", "Ti", "Ti", "Ti", "Ti", "Ti", "Ti", "Ti", "Ti", "Ti", "Ti", "Ti", "Ti", "Ti", "Ti", "Ti", "Ti", "Ti", "Ti", "Ti", "Ti", "Ti", "Ti", "Ti", "Ti", "Ti", "Ti", "Ti", "Ti", "Ti", "Ti", "Ti", "Ti", "Ti", "Ti", "Ti", "Ti", "Ti", "Ti", "Ti", "Ti", "Ti", "Ti", "Ti", "Ti", "Ti", "Ti", "Ti", "Ti", "Ti", "Ti", "Ti", "Ti", "Ti", "Ti", "Ti", "Ti", "Ti", "Ti", "Ti", "Ti", "Ti", "Ti", "Ti", "Ti", "Ti", "Ti", "Ti", "Ti", "Ti", "Ti", "Ti", "H"], "cell": [[11.7404, 0.0, 0.0], [-5.8702, 10.167485, 0.0], [0.0, 0.0, 13.9107]], "positions": [[0.000474, 0.003889, -0.061815], [0.000474, 1.766013, 2.340615], [0.000474, 0.003889, 4.681249], [0.000474, 1.699884, 6.966478], [0.000474, 0.003889, 9.276876], [0.000474, 1.703874, 11.588074], [-1.468916, 2.552425, -0.002967], [-1.475158, 4.241107, 2.323452], [-1.467062, 2.546625, 4.642314], [-1.465048, 4.242946, 6.959541], [-1.470517, 2.547263, 9.275622], [-1.466563, 4.243584, 11.593963], [-2.933969, 5.088011, 0.001514], [-2.938004, 6.774831, 2.323452], [-2.936492, 5.086555, 4.645118], [-2.931356, 6.782667, 6.959541], [-2.935602, 5.087068, 9.277362], [-2.931561, 6.781036, 11.593963], [-4.397324, 7.624578, -0.002967], [-4.343682, 9.290313, 2.340615], [-4.40142, 7.629083, 4.642314], [-4.400951, 9.323377, 6.966478], [-4.402595, 7.625771, 9.275622], [-4.397496, 9.321382, 11.588074], [2.942266, 0.00215, -0.002967], [2.934463, 1.697829, 2.325781], [2.936316, 0.003445, 4.642314], [2.936022, 1.698729, 6.960789], [2.938596, 0.006118, 9.275622], [2.933101, 1.697042, 11.597747], [1.469863, 2.552425, -0.002967], [1.476106, 4.241107, 2.323452], [1.46801, 2.546625, 4.642314], [1.465996, 4.242946, 6.959541], [1.471465, 2.547263, 9.275622], [1.467511, 4.243584, 11.593963], [0.000474, 5.081875, 0.007665], [0.000474, 6.782213, 2.320205], [0.000474, 5.082684, 4.632978], [0.000474, 6.782213, 6.954378], [0.000474, 5.087354, 9.276686], [0.000474, 6.782213, 11.597391], [-1.472062, 7.632382, 0.007665], [-1.462372, 9.3307, 2.323452], [-1.471361, 7.631977, 4.632978], [-1.465835, 9.321025, 6.959541], [-1.467317, 7.629642, 9.276686], [-1.464525, 9.322018, 11.593963], [5.870674, 0.003131, 0.001514], [5.870674, 1.700582, 2.323615], [5.870674, 0.006044, 4.645118], [5.870674, 1.697525, 6.959869], [5.870674, 0.005016, 9.277362], [5.870674, 1.697192, 11.598845], [4.401467, 2.544804, 0.005845], [4.404953, 4.239286, 2.323615], [4.403524, 2.545991, 4.642901], [4.402305, 4.240814, 6.959869], [4.40417, 2.546364, 9.280138], [4.402017, 4.240981, 11.598845], [2.934917, 5.088011, 0.001514], [2.938952, 6.774831, 2.323452], [2.93744, 5.086555, 4.645118], [2.932304, 6.782667, 6.959541], [2.93655, 5.087068, 9.277362], [2.932509, 6.781036, 11.593963], [1.47301, 7.632382, 0.007665], [1.46332, 9.3307, 2.323452], [1.472309, 7.631977, 4.632978], [1.466783, 9.321025, 6.959541], [1.468265, 7.629642, 9.276686], [1.465473, 9.322018, 11.593963], [8.799082, 0.00215, -0.002967], [8.806885, 1.697829, 2.325781], [8.805032, 0.003445, 4.642314], [8.805326, 1.698729, 6.960789], [8.802752, 0.006118, 9.275622], [8.808247, 1.697042, 11.597747], [7.339881, 2.544804, 0.005845], [7.336395, 4.239286, 2.323615], [7.337824, 2.545991, 4.642901], [7.339043, 4.240814, 6.959869], [7.337178, 2.546364, 9.280138], [7.339331, 4.240981, 11.598845], [5.870674, 5.089545, 0.005845], [5.870674, 6.783495, 2.325781], [5.870674, 5.08717, 4.642901], [5.870674, 6.781695, 6.960789], [5.870674, 5.086424, 9.280138], [5.870674, 6.785069, 11.597747], [4.398272, 7.624578, -0.002967], [4.34463, 9.290313, 2.340615], [4.402368, 7.629083, 4.642314], [4.401899, 9.323377, 6.966478], [4.403543, 7.625771, 9.275622], [4.398444, 9.321382, 11.588074], [0.000474, 0.003889, 1.812247]]}, "relaxed_by_dft_angstrom": {"symbols": ["Ti", "Ti", "Ti", "Ti", "Ti", "Ti", "Ti", "Ti", "Ti", "Ti", "Ti", "Ti", "Ti", "Ti", "Ti", "Ti", "Ti", "Ti", "Ti", "Ti", "Ti", "Ti", "Ti", "Ti", "Ti", "Ti", "Ti", "Ti", "Ti", "Ti", "Ti", "Ti", "Ti", "Ti", "Ti", "Ti", "Ti", "Ti", "Ti", "Ti", "Ti", "Ti", "Ti", "Ti", "Ti", "Ti", "Ti", "Ti", "Ti", "Ti", "Ti", "Ti", "Ti", "Ti", "Ti", "Ti", "Ti", "Ti", "Ti", "Ti", "Ti", "Ti", "Ti", "Ti", "Ti", "Ti", "Ti", "Ti", "Ti", "Ti", "Ti", "Ti", "Ti", "Ti", "Ti", "Ti", "Ti", "Ti", "Ti", "Ti", "Ti", "Ti", "Ti", "Ti", "Ti", "Ti", "Ti", "Ti", "Ti", "Ti", "Ti", "Ti", "Ti", "Ti", "Ti", "Ti", "H"], "cell": [[11.7404, 0.0, 0.0], [-5.8702, 10.167485, 0.0], [0.0, 0.0, 13.9107]], "positions": [[0.000474, 0.003889, -0.043541], [0.000474, 1.767206, 2.350686], [0.000474, 0.003889, 4.702376], [0.000474, 1.698497, 6.971598], [0.000474, 0.003889, 9.280691], [0.000474, 1.708727, 11.596764], [-1.463099, 2.55703, -0.006116], [-1.478235, 4.248149, 2.321645], [-1.471556, 2.552384, 4.64822], [-1.466471, 4.241864, 6.959955], [-1.468992, 2.546283, 9.276397], [-1.46799, 4.242615, 11.590838], [-2.933453, 5.088309, -0.00284], [-2.933444, 6.768645, 2.321645], [-2.933793, 5.088113, 4.644451], [-2.933005, 6.781975, 6.959955], [-2.935251, 5.087271, 9.274151], [-2.933114, 6.780285, 11.590838], [-4.390428, 7.627312, -0.006116], [-4.342649, 9.289716, 2.350686], [-4.39868, 7.622311, 4.64822], [-4.402152, 9.32407, 6.971598], [-4.402681, 7.627583, 9.276397], [-4.393293, 9.318955, 11.596764], [2.943346, -0.005189, -0.006116], [2.938788, 1.700326, 2.322522], [2.943551, 0.004458, 4.64822], [2.935826, 1.698616, 6.959618], [2.936984, 0.005287, 9.276397], [2.932821, 1.69688, 11.595143], [1.464047, 2.55703, -0.006116], [1.479183, 4.248149, 2.321645], [1.472504, 2.552384, 4.64822], [1.467419, 4.241864, 6.959955], [1.46994, 2.546283, 9.276397], [1.468938, 4.242615, 11.590838], [0.000474, 5.091602, 0.001455], [0.000474, 6.782213, 2.317925], [0.000474, 5.084892, 4.629107], [0.000474, 6.782213, 6.950334], [0.000474, 5.088392, 9.273271], [0.000474, 6.782213, 11.592486], [-1.463638, 7.627518, 0.001455], [-1.454735, 9.329844, 2.321645], [-1.469449, 7.630873, 4.629107], [-1.46606, 9.322799, 6.959955], [-1.466417, 7.629123, 9.273271], [-1.46465, 9.323739, 11.590838], [5.870674, 0.002535, -0.00284], [5.870674, 1.698753, 2.320562], [5.870674, 0.002928, 4.644451], [5.870674, 1.698811, 6.959901], [5.870674, 0.004611, 9.274151], [5.870674, 1.698341, 11.594198], [4.402712, 2.545523, 0.001646], [4.403369, 4.2402, 2.320562], [4.402183, 2.545218, 4.640727], [4.403419, 4.240171, 6.959901], [4.402833, 2.545592, 9.277417], [4.403012, 4.240406, 11.594198], [2.934401, 5.088309, -0.00284], [2.934392, 6.768645, 2.321645], [2.934741, 5.088113, 4.644451], [2.933953, 6.781975, 6.959955], [2.936199, 5.087271, 9.274151], [2.934062, 6.780285, 11.590838], [1.464586, 7.627518, 0.001455], [1.455683, 9.329844, 2.321645], [1.470397, 7.630873, 4.629107], [1.467008, 9.322799, 6.959955], [1.467365, 7.629123, 9.273271], [1.465598, 9.323739, 11.590838], [8.798002, -0.005189, -0.006116], [8.80256, 1.700326, 2.322522], [8.797797, 0.004458, 4.64822], [8.805522, 1.698616, 6.959618], [8.804364, 0.005287, 9.276397], [8.808527, 1.69688, 11.595143], [7.338636, 2.545523, 0.001646], [7.337979, 4.2402, 2.320562], [7.339165, 2.545218, 4.640727], [7.337929, 4.240171, 6.959901], [7.338515, 2.545592, 9.277417], [7.338336, 4.240406, 11.594198], [5.870674, 5.088108, 0.001646], [5.870674, 6.778502, 2.322522], [5.870674, 5.088718, 4.640727], [5.870674, 6.781921, 6.959618], [5.870674, 5.087968, 9.277417], [5.870674, 6.785392, 11.595143], [4.391376, 7.627312, -0.006116], [4.343597, 9.289716, 2.350686], [4.399628, 7.622311, 4.64822], [4.4031, 9.32407, 6.971598], [4.403629, 7.627583, 9.276397], [4.394241, 9.318955, 11.596764], [0.000474, 0.003889, 1.85109]]}}, {"cell": "clean Σ13(31-40) tilt boundary", "k_mesh": [4, 3, 2], "energy_eV": -280478.9120762817, "stress_GPa": [[-3.136, -0.0759, -0.1435], [-0.0759, -0.3206, -0.0244], [-0.1435, -0.0244, -0.8672]], "total_site_moment_bohr_magnetons": 0.0, "start_made_by": "relaxation in the learned potential PET-MAD", "start_angstrom": {"symbols": ["Ti", "Ti", "Ti", "Ti", "Ti", "Ti", "Ti", "Ti", "Ti", "Ti", "Ti", "Ti", "Ti", "Ti", "Ti", "Ti", "Ti", "Ti", "Ti", "Ti", "Ti", "Ti", "Ti", "Ti", "Ti", "Ti", "Ti", "Ti", "Ti", "Ti", "Ti", "Ti", "Ti", "Ti", "Ti", "Ti", "Ti", "Ti", "Ti", "Ti", "Ti", "Ti", "Ti", "Ti", "Ti", "Ti", "Ti", "Ti", "Ti", "Ti", "Ti", "Ti", "Ti", "Ti", "Ti", "Ti", "Ti", "Ti", "Ti", "Ti", "Ti", "Ti", "Ti", "Ti", "Ti", "Ti", "Ti", "Ti", "Ti", "Ti", "Ti", "Ti", "Ti", "Ti", "Ti", "Ti", "Ti", "Ti", "Ti", "Ti", "Ti", "Ti", "Ti", "Ti", "Ti", "Ti", "Ti", "Ti", "Ti", "Ti", "Ti", "Ti", "Ti", "Ti", "Ti", "Ti", "Ti", "Ti", "Ti", "Ti", "Ti", "Ti", "Ti", "Ti", "Ti", "Ti", "Ti", "Ti", "Ti", "Ti", "Ti", "Ti"], "cell": [[9.2738, 0.0, 0.0], [0.0, 10.582654, 0.0], [2.086605, -4.938572, 19.524311]], "positions": [[8.28454, 0.054344, 15.128377], [10.50137, 6.194177, 14.885966], [7.538523, 2.852863, 15.818952], [10.363365, -1.494287, 15.483573], [8.005874, 5.680644, 16.382661], [10.213457, 1.228113, 16.4364], [7.984972, -2.030272, 17.153544], [10.044853, 4.093215, 16.814181], [7.900077, 0.761094, 18.014877], [10.309619, -3.689929, 17.655989], [7.80404, 3.67524, 18.53224], [10.24223, -0.876169, 18.376243], [7.956606, -4.107916, 19.294708], [10.191912, 2.090138, 19.084585], [1.199149, 3.616692, 0.462917], [3.434455, 9.814746, 0.252795], [1.148831, 6.582999, 1.17126], [3.587021, 2.03159, 1.015263], [1.081442, 9.396759, 1.891513], [3.490984, 4.945736, 1.532626], [1.346208, 1.613615, 2.733321], [3.40609, 7.737102, 2.393959], [1.177604, 4.478717, 3.111103], [3.385187, 0.026186, 3.164842], [1.027696, 7.201117, 4.06393], [3.852539, 2.853967, 3.72855], [0.889691, -0.487348, 4.661536], [3.106521, 5.652486, 4.419126], [9.22433, 2.667513, 14.161333], [3.19349, -2.632634, 14.402546], [8.777668, 5.357126, 13.477312], [1.925109, 0.89383, 13.749151], [9.54044, -2.452385, 12.815077], [2.073404, 3.833525, 13.125368], [9.078475, 0.382243, 12.218897], [2.203842, 6.518549, 12.106542], [9.113709, 3.333952, 11.418415], [2.378839, -1.214925, 11.834881], [9.151986, 6.068601, 10.530876], [2.144233, 1.670867, 11.042547], [9.231581, -1.655996, 10.125378], [2.240914, 4.457767, 10.149531], [9.150147, 1.249063, 9.397972], [2.15948, 7.362826, 9.422124], [9.246828, 4.035963, 8.504955], [2.239075, -0.361771, 9.016626], [9.012222, 6.921755, 7.712621], [2.277352, 2.372878, 8.129088], [9.187219, -0.811719, 7.44096], [2.312587, 5.324586, 7.328606], [9.317657, 1.873305, 6.422135], [1.850622, 8.159215, 6.732426], [9.465952, 4.813, 5.798351], [2.613393, 0.349703, 6.07019], [8.197571, 8.339464, 5.144956], [2.166732, 3.039317, 5.38617], [3.64764, 0.054344, 15.128377], [5.86447, 6.194177, 14.885966], [2.901623, 2.852863, 15.818952], [5.726465, -1.494287, 15.483573], [3.368974, 5.680644, 16.382661], [5.576557, 1.228113, 16.4364], [3.348072, -2.030272, 17.153544], [5.407953, 4.093215, 16.814181], [3.263177, 0.761094, 18.014877], [5.672719, -3.689929, 17.655989], [3.16714, 3.67524, 18.53224], [5.60533, -0.876169, 18.376243], [3.319706, -4.107916, 19.294708], [5.555012, 2.090138, 19.084585], [5.836049, 3.616692, 0.462917], [8.071355, 9.814746, 0.252795], [5.785731, 6.582999, 1.17126], [8.223921, 2.03159, 1.015263], [5.718342, 9.396759, 1.891513], [8.127884, 4.945736, 1.532626], [5.983108, 1.613615, 2.733321], [8.04299, 7.737102, 2.393959], [5.814504, 4.478717, 3.111103], [8.022087, 0.026186, 3.164842], [5.664596, 7.201117, 4.06393], [8.489439, 2.853967, 3.72855], [5.526591, -0.487348, 4.661536], [7.743421, 5.652486, 4.419126], [4.58743, 2.667513, 14.161333], [7.83039, -2.632634, 14.402546], [4.140768, 5.357126, 13.477312], [6.562009, 0.89383, 13.749151], [4.90354, -2.452385, 12.815077], [6.710304, 3.833525, 13.125368], [4.441575, 0.382243, 12.218897], [6.840742, 6.518549, 12.106542], [4.476809, 3.333952, 11.418415], [7.015739, -1.214925, 11.834881], [4.515086, 6.068601, 10.530876], [6.781133, 1.670867, 11.042547], [4.594681, -1.655996, 10.125378], [6.877814, 4.457767, 10.149531], [4.513247, 1.249063, 9.397972], [6.79638, 7.362826, 9.422124], [4.609928, 4.035963, 8.504955], [6.875975, -0.361771, 9.016626], [4.375322, 6.921755, 7.712621], [6.914252, 2.372878, 8.129088], [4.550319, -0.811719, 7.44096], [6.949487, 5.324586, 7.328606], [4.680757, 1.873305, 6.422135], [6.487522, 8.159215, 6.732426], [4.829052, 4.813, 5.798351], [7.250293, 0.349703, 6.07019], [3.560671, 8.339464, 5.144956], [6.803632, 3.039317, 5.38617]]}, "relaxed_by_dft_angstrom": {"symbols": ["Ti", "Ti", "Ti", "Ti", "Ti", "Ti", "Ti", "Ti", "Ti", "Ti", "Ti", "Ti", "Ti", "Ti", "Ti", "Ti", "Ti", "Ti", "Ti", "Ti", "Ti", "Ti", "Ti", "Ti", "Ti", "Ti", "Ti", "Ti", "Ti", "Ti", "Ti", "Ti", "Ti", "Ti", "Ti", "Ti", "Ti", "Ti", "Ti", "Ti", "Ti", "Ti", "Ti", "Ti", "Ti", "Ti", "Ti", "Ti", "Ti", "Ti", "Ti", "Ti", "Ti", "Ti", "Ti", "Ti", "Ti", "Ti", "Ti", "Ti", "Ti", "Ti", "Ti", "Ti", "Ti", "Ti", "Ti", "Ti", "Ti", "Ti", "Ti", "Ti", "Ti", "Ti", "Ti", "Ti", "Ti", "Ti", "Ti", "Ti", "Ti", "Ti", "Ti", "Ti", "Ti", "Ti", "Ti", "Ti", "Ti", "Ti", "Ti", "Ti", "Ti", "Ti", "Ti", "Ti", "Ti", "Ti", "Ti", "Ti", "Ti", "Ti", "Ti", "Ti", "Ti", "Ti", "Ti", "Ti", "Ti", "Ti", "Ti", "Ti"], "cell": [[9.2738, 0.0, 0.0], [0.0, 10.582654, 0.0], [2.086605, -4.938572, 19.524311]], "positions": [[8.266245, -0.003844, 15.125327], [10.488684, 6.119645, 14.911225], [7.601742, 2.863128, 15.837667], [10.343627, -1.551484, 15.533203], [7.991599, 5.681297, 16.443662], [10.244124, 1.194685, 16.413109], [7.950306, -2.040427, 17.19225], [10.093816, 4.073308, 16.882448], [7.910004, 0.767075, 17.980974], [10.285554, -3.683872, 17.661337], [7.833141, 3.657098, 18.557568], [10.222191, -0.878294, 18.394464], [7.947344, -4.088056, 19.29952], [10.214422, 2.043683, 19.083473], [1.176639, 3.663147, 0.464029], [3.443718, 9.794886, 0.247982], [1.16887, 6.585124, 1.153038], [3.55792, 2.049732, 0.989935], [1.105507, 9.390702, 1.886165], [3.481057, 4.939755, 1.566528], [1.297245, 1.633522, 2.665054], [3.440755, 7.747257, 2.355253], [1.146937, 4.512145, 3.134393], [3.399462, 0.025533, 3.103841], [1.047434, 7.258314, 4.0143], [3.789319, 2.843702, 3.709835], [0.902377, -0.412815, 4.636277], [3.124816, 5.710673, 4.422176], [9.23041, 2.62554, 14.116963], [3.206888, -2.692462, 14.452464], [8.82481, 5.311663, 13.444288], [1.936064, 0.812288, 13.72427], [9.512648, -2.419723, 12.813399], [2.11737, 3.764682, 13.100728], [9.10428, 0.410212, 12.159538], [2.169004, 6.491472, 12.125931], [9.143169, 3.333716, 11.389454], [2.366476, -1.235673, 11.780823], [9.128286, 6.096689, 10.534258], [2.159727, 1.670412, 11.020416], [9.245279, -1.649528, 10.119512], [2.241889, 4.450624, 10.15898], [9.149172, 1.256206, 9.388523], [2.145783, 7.356358, 9.427991], [9.231334, 4.036418, 8.527087], [2.262776, -0.389859, 9.013244], [9.024585, 6.942502, 7.76668], [2.247892, 2.373114, 8.158049], [9.222057, -0.784643, 7.421572], [2.286781, 5.296618, 7.387965], [9.273691, 1.942148, 6.446775], [1.878413, 8.126553, 6.734103], [9.454997, 4.894541, 5.823233], [2.566251, 0.395167, 6.103214], [8.184173, 8.399292, 5.095038], [2.160651, 3.08129, 5.43054], [3.629345, -0.003844, 15.125327], [5.851784, 6.119645, 14.911225], [2.964842, 2.863128, 15.837667], [5.706727, -1.551484, 15.533203], [3.354699, 5.681297, 16.443662], [5.607224, 1.194685, 16.413109], [3.313406, -2.040427, 17.19225], [5.456916, 4.073308, 16.882448], [3.273104, 0.767075, 17.980974], [5.648654, -3.683872, 17.661337], [3.196241, 3.657098, 18.557568], [5.585291, -0.878294, 18.394464], [3.310444, -4.088056, 19.29952], [5.577522, 2.043683, 19.083473], [5.813539, 3.663147, 0.464029], [8.080618, 9.794886, 0.247982], [5.80577, 6.585124, 1.153038], [8.19482, 2.049732, 0.989935], [5.742407, 9.390702, 1.886165], [8.117957, 4.939755, 1.566528], [5.934145, 1.633522, 2.665054], [8.077655, 7.747257, 2.355253], [5.783837, 4.512145, 3.134393], [8.036362, 0.025533, 3.103841], [5.684334, 7.258314, 4.0143], [8.426219, 2.843702, 3.709835], [5.539277, -0.412815, 4.636277], [7.761716, 5.710673, 4.422176], [4.59351, 2.62554, 14.116963], [7.843788, -2.692462, 14.452464], [4.18791, 5.311663, 13.444288], [6.572964, 0.812288, 13.72427], [4.875748, -2.419723, 12.813399], [6.75427, 3.764682, 13.100728], [4.46738, 0.410212, 12.159538], [6.805904, 6.491472, 12.125931], [4.506269, 3.333716, 11.389454], [7.003376, -1.235673, 11.780823], [4.491386, 6.096689, 10.534258], [6.796627, 1.670412, 11.020416], [4.608379, -1.649528, 10.119512], [6.878789, 4.450624, 10.15898], [4.512272, 1.256206, 9.388523], [6.782683, 7.356358, 9.427991], [4.594434, 4.036418, 8.527087], [6.899676, -0.389859, 9.013244], [4.387685, 6.942502, 7.76668], [6.884792, 2.373114, 8.158049], [4.585157, -0.784643, 7.421572], [6.923681, 5.296618, 7.387965], [4.636791, 1.942148, 6.446775], [6.515313, 8.126553, 6.734103], [4.818097, 4.894541, 5.823233], [7.203151, 0.395167, 6.103214], [3.547273, 8.399292, 5.095038], [6.797551, 3.08129, 5.43054]]}}, {"cell": "Σ13(31-40) tilt boundary with one H", "site": "interstitial, 6 neighbours at 2.02–2.23 Å and the next at 3.30", "energy_from_the_grain_eV": -0.113, "k_mesh": [4, 3, 2], "energy_eV": -280495.5024064469, "stress_GPa": [[-3.1677, -0.0836, -0.1286], [-0.0836, -0.3762, -0.0074], [-0.1286, -0.0074, -0.9496]], "total_site_moment_bohr_magnetons": 0.0, "start_made_by": "relaxation in the learned potential PET-MAD", "start_angstrom": {"symbols": ["Ti", "Ti", "Ti", "Ti", "Ti", "Ti", "Ti", "Ti", "Ti", "Ti", "Ti", "Ti", "Ti", "Ti", "Ti", "Ti", "Ti", "Ti", "Ti", "Ti", "Ti", "Ti", "Ti", "Ti", "Ti", "Ti", "Ti", "Ti", "Ti", "Ti", "Ti", "Ti", "Ti", "Ti", "Ti", "Ti", "Ti", "Ti", "Ti", "Ti", "Ti", "Ti", "Ti", "Ti", "Ti", "Ti", "Ti", "Ti", "Ti", "Ti", "Ti", "Ti", "Ti", "Ti", "Ti", "Ti", "Ti", "Ti", "Ti", "Ti", "Ti", "Ti", "Ti", "Ti", "Ti", "Ti", "Ti", "Ti", "Ti", "Ti", "Ti", "Ti", "Ti", "Ti", "Ti", "Ti", "Ti", "Ti", "Ti", "Ti", "Ti", "Ti", "Ti", "Ti", "Ti", "Ti", "Ti", "Ti", "Ti", "Ti", "Ti", "Ti", "Ti", "Ti", "Ti", "Ti", "Ti", "Ti", "Ti", "Ti", "Ti", "Ti", "Ti", "Ti", "Ti", "Ti", "Ti", "Ti", "Ti", "Ti", "Ti", "Ti", "H"], "cell": [[9.2738, 0.0, 0.0], [0.0, 10.582654, 0.0], [2.086605, -4.938572, 19.524311]], "positions": [[8.278448, -0.001962, 15.134854], [10.488738, 6.115073, 14.913809], [7.601703, 2.864603, 15.850645], [10.345169, -1.548701, 15.538297], [7.992052, 5.683617, 16.444095], [10.243131, 1.195711, 16.4237], [7.948971, -2.039275, 17.200911], [10.095212, 4.078414, 16.899852], [7.906755, 0.769321, 17.989854], [10.284802, -3.679914, 17.66575], [7.831361, 3.6598, 18.569885], [10.218911, -0.877729, 18.404133], [7.948987, -4.087816, 19.304544], [10.213415, 2.047192, 19.091595], [1.17496, 3.666276, 0.470398], [3.44426, 9.797976, 0.254319], [1.168315, 6.587582, 1.16168], [3.55595, 2.048767, 0.997987], [1.107389, 9.394754, 1.892761], [3.480424, 4.943559, 1.573188], [1.297209, 1.636777, 2.674262], [3.440848, 7.751231, 2.36273], [1.147566, 4.515302, 3.140989], [3.40018, 0.031251, 3.113482], [1.049271, 7.26211, 4.02249], [3.791881, 2.847431, 3.713091], [0.901889, -0.411479, 4.641723], [3.129991, 5.714517, 4.425176], [9.243789, 2.649148, 14.145584], [3.207958, -2.69203, 14.459214], [8.823842, 5.320943, 13.446692], [1.928161, 0.814361, 13.733808], [9.514569, -2.414664, 12.816157], [2.11738, 3.766057, 13.094782], [9.111765, 0.402117, 12.151909], [2.168932, 6.487612, 12.128298], [9.156118, 3.348045, 11.376426], [2.364386, -1.234546, 11.788063], [9.136073, 6.099426, 10.5313], [2.157074, 1.674236, 11.028704], [9.247832, -1.646637, 10.125744], [2.250966, 4.455834, 10.156163], [9.14369, 1.259235, 9.391015], [2.150182, 7.360375, 9.429447], [9.234757, 4.039291, 8.532206], [2.256519, -0.385404, 9.025031], [9.023449, 6.945097, 7.766951], [2.24202, 2.378927, 8.161314], [9.223386, -0.783538, 7.426722], [2.287898, 5.300554, 7.38853], [9.272393, 1.941141, 6.448056], [1.878395, 8.131092, 6.738246], [9.456741, 4.89475, 5.826918], [2.563909, 0.397597, 6.11281], [8.183192, 8.402989, 5.099167], [2.160904, 3.083035, 5.433196], [3.644384, 0.000968, 15.121789], [5.850679, 6.125313, 14.914787], [2.959802, 2.866586, 15.837258], [5.708287, -1.549703, 15.546808], [3.35476, 5.687128, 16.451514], [5.605389, 1.198446, 16.421278], [3.310768, -2.035636, 17.200607], [5.45696, 4.077359, 16.886027], [3.270834, 0.770142, 17.98727], [5.647916, -3.681849, 17.669804], [3.197262, 3.656691, 18.564581], [5.583058, -0.877765, 18.404998], [3.310354, -4.08544, 19.303989], [5.576744, 2.04612, 19.090086], [5.811823, 3.664441, 0.471415], [8.082932, 9.796739, 0.256317], [5.80463, 6.586781, 1.163379], [8.192468, 2.050745, 0.997415], [5.74332, 9.395718, 1.893265], [8.117128, 4.944074, 1.572506], [5.934513, 1.636485, 2.675637], [8.077333, 7.751334, 2.363365], [5.784791, 4.514449, 3.141367], [8.037939, 0.031249, 3.112041], [5.685539, 7.260539, 4.02321], [8.428778, 2.84782, 3.713002], [5.539021, -0.412976, 4.641013], [7.76784, 5.715171, 4.424784], [4.59201, 2.623483, 14.113608], [7.842225, -2.682323, 14.453187], [4.187635, 5.314928, 13.452672], [6.563376, 0.797062, 13.741265], [4.878729, -2.410903, 12.81973], [6.746684, 3.781818, 13.113356], [4.469018, 0.416078, 12.155679], [6.811587, 6.491417, 12.12677], [4.513216, 3.339863, 11.389745], [7.003749, -1.232143, 11.780911], [4.498192, 6.100008, 10.54148], [6.782872, 1.670884, 11.005736], [4.611186, -1.641731, 10.12583], [6.885764, 4.460502, 10.158458], [4.502126, 1.25992, 9.382822], [6.783366, 7.360049, 9.429623], [4.600373, 4.035674, 8.531783], [6.895385, -0.383904, 9.018456], [4.388444, 6.941149, 7.769494], [6.881644, 2.374554, 8.163135], [4.582185, -0.789016, 7.426798], [6.925154, 5.300421, 7.387481], [4.635877, 1.939449, 6.44741], [6.514368, 8.130574, 6.737282], [4.818419, 4.893284, 5.828077], [7.201652, 0.397756, 6.108998], [3.546624, 8.401649, 5.100029], [6.798261, 3.083959, 5.434228], [7.919063, 2.147468, 12.645182]]}, "relaxed_by_dft_angstrom": {"symbols": ["Ti", "Ti", "Ti", "Ti", "Ti", "Ti", "Ti", "Ti", "Ti", "Ti", "Ti", "Ti", "Ti", "Ti", "Ti", "Ti", "Ti", "Ti", "Ti", "Ti", "Ti", "Ti", "Ti", "Ti", "Ti", "Ti", "Ti", "Ti", "Ti", "Ti", "Ti", "Ti", "Ti", "Ti", "Ti", "Ti", "Ti", "Ti", "Ti", "Ti", "Ti", "Ti", "Ti", "Ti", "Ti", "Ti", "Ti", "Ti", "Ti", "Ti", "Ti", "Ti", "Ti", "Ti", "Ti", "Ti", "Ti", "Ti", "Ti", "Ti", "Ti", "Ti", "Ti", "Ti", "Ti", "Ti", "Ti", "Ti", "Ti", "Ti", "Ti", "Ti", "Ti", "Ti", "Ti", "Ti", "Ti", "Ti", "Ti", "Ti", "Ti", "Ti", "Ti", "Ti", "Ti", "Ti", "Ti", "Ti", "Ti", "Ti", "Ti", "Ti", "Ti", "Ti", "Ti", "Ti", "Ti", "Ti", "Ti", "Ti", "Ti", "Ti", "Ti", "Ti", "Ti", "Ti", "Ti", "Ti", "Ti", "Ti", "Ti", "Ti", "H"], "cell": [[9.2738, 0.0, 0.0], [0.0, 10.582654, 0.0], [2.086605, -4.938572, 19.524311]], "positions": [[8.279464, 0.001583, 15.116112], [10.491648, 6.115163, 14.915233], [7.607538, 2.867396, 15.839281], [10.341105, -1.55306, 15.538682], [7.989165, 5.686611, 16.45272], [10.244136, 1.189755, 16.425904], [7.946945, -2.032736, 17.200971], [10.098774, 4.078928, 16.900897], [7.90876, 0.768719, 17.989652], [10.28228, -3.677918, 17.667878], [7.835126, 3.658499, 18.564666], [10.220383, -0.875589, 18.404274], [7.946527, -4.084151, 19.304888], [10.215914, 2.047276, 19.092574], [1.174378, 3.664814, 0.471722], [3.443057, 9.796568, 0.255415], [1.170184, 6.588636, 1.160669], [3.554631, 2.05182, 0.99481], [1.10641, 9.392158, 1.893621], [3.48236, 4.942356, 1.570673], [1.290965, 1.637081, 2.667154], [3.44121, 7.750446, 2.362448], [1.146679, 4.515579, 3.140166], [3.398792, 0.029165, 3.109685], [1.046893, 7.26326, 4.024733], [3.781666, 2.846881, 3.713247], [0.901302, -0.406424, 4.643097], [3.1242, 5.715899, 4.424436], [9.261336, 2.631136, 14.132904], [3.206632, -2.691501, 14.461653], [8.813259, 5.311533, 13.464929], [1.929132, 0.806186, 13.732979], [9.518169, -2.42607, 12.817558], [2.112909, 3.778685, 13.096729], [9.111596, 0.380952, 12.161424], [2.176609, 6.495681, 12.129633], [9.136556, 3.363549, 11.372878], [2.36719, -1.232588, 11.781613], [9.139663, 6.097955, 10.540178], [2.149348, 1.680945, 11.033897], [9.247341, -1.643085, 10.124], [2.251029, 4.452512, 10.157516], [9.16057, 1.257187, 9.382248], [2.148254, 7.362042, 9.433688], [9.236438, 4.042049, 8.534259], [2.261803, -0.388872, 9.018654], [9.030307, 6.947134, 7.772885], [2.24637, 2.383213, 8.158808], [9.219746, -0.781078, 7.425687], [2.289385, 5.301025, 7.394606], [9.273769, 1.950908, 6.448017], [1.883847, 8.13073, 6.740909], [9.458574, 4.902353, 5.828246], [2.56317, 0.400402, 6.113858], [8.184609, 8.404264, 5.10132], [2.161474, 3.087011, 5.434506], [3.639364, -0.00362, 15.123234], [5.853808, 6.11814, 14.914185], [2.959002, 2.867206, 15.838094], [5.704589, -1.556813, 15.546121], [3.351803, 5.680444, 16.449161], [5.610137, 1.194014, 16.421883], [3.309493, -2.035599, 17.198406], [5.46016, 4.072063, 16.887356], [3.273621, 0.769788, 17.989196], [5.644214, -3.682417, 17.667399], [3.200593, 3.658175, 18.562837], [5.581513, -0.877697, 18.401758], [3.307113, -4.084236, 19.304588], [5.578491, 2.045013, 19.092043], [5.810605, 3.665953, 0.471749], [8.080439, 9.79493, 0.258134], [5.807315, 6.588915, 1.161478], [8.191402, 2.053222, 0.997762], [5.741938, 9.392588, 1.894487], [8.118977, 4.942584, 1.571872], [5.928337, 1.637496, 2.668682], [8.078138, 7.750172, 2.363935], [5.783949, 4.515634, 3.1411], [8.036406, 0.027938, 3.10914], [5.683799, 7.263667, 4.026354], [8.41849, 2.846955, 3.715974], [5.538268, -0.405603, 4.642991], [7.760942, 5.713625, 4.426676], [4.593047, 2.626996, 14.12132], [7.841433, -2.690036, 14.457924], [4.186671, 5.3139, 13.445348], [6.551069, 0.805203, 13.740201], [4.875185, -2.416408, 12.820891], [6.743732, 3.781368, 13.125809], [4.47245, 0.40928, 12.156005], [6.806789, 6.482587, 12.134342], [4.509656, 3.335587, 11.39224], [7.00169, -1.242296, 11.790552], [4.494515, 6.105579, 10.537783], [6.794117, 1.667175, 10.999449], [4.609692, -1.648999, 10.120475], [6.873604, 4.468582, 10.152563], [4.501998, 1.264444, 9.391335], [6.788521, 7.363205, 9.436509], [4.601872, 4.041688, 8.520355], [6.893164, -0.381374, 9.024585], [4.395007, 6.947533, 7.77568], [6.879141, 2.3721, 8.16896], [4.585078, -0.776176, 7.425044], [6.926929, 5.303433, 7.386947], [4.637665, 1.945927, 6.447868], [6.520543, 8.133988, 6.743397], [4.816615, 4.904016, 5.827296], [7.204367, 0.401053, 6.1097], [3.547567, 8.406846, 5.099301], [6.795671, 3.088534, 5.439725], [7.948229, 2.113041, 12.598002]]}}, {"cell": "Σ13(31-40) tilt boundary with one H", "site": "interstitial, 6 neighbours at 2.03–2.29 Å and the next at 3.37", "energy_from_the_grain_eV": -0.096, "k_mesh": [4, 3, 2], "energy_eV": -280495.4861732197, "stress_GPa": [[-3.1879, -0.0782, -0.1159], [-0.0782, -0.4057, -0.0387], [-0.1159, -0.0387, -0.9324]], "total_site_moment_bohr_magnetons": 0.0, "start_made_by": "relaxation in the learned potential PET-MAD", "start_angstrom": {"symbols": ["Ti", "Ti", "Ti", "Ti", "Ti", "Ti", "Ti", "Ti", "Ti", "Ti", "Ti", "Ti", "Ti", "Ti", "Ti", "Ti", "Ti", "Ti", "Ti", "Ti", "Ti", "Ti", "Ti", "Ti", "Ti", "Ti", "Ti", "Ti", "Ti", "Ti", "Ti", "Ti", "Ti", "Ti", "Ti", "Ti", "Ti", "Ti", "Ti", "Ti", "Ti", "Ti", "Ti", "Ti", "Ti", "Ti", "Ti", "Ti", "Ti", "Ti", "Ti", "Ti", "Ti", "Ti", "Ti", "Ti", "Ti", "Ti", "Ti", "Ti", "Ti", "Ti", "Ti", "Ti", "Ti", "Ti", "Ti", "Ti", "Ti", "Ti", "Ti", "Ti", "Ti", "Ti", "Ti", "Ti", "Ti", "Ti", "Ti", "Ti", "Ti", "Ti", "Ti", "Ti", "Ti", "Ti", "Ti", "Ti", "Ti", "Ti", "Ti", "Ti", "Ti", "Ti", "Ti", "Ti", "Ti", "Ti", "Ti", "Ti", "Ti", "Ti", "Ti", "Ti", "Ti", "Ti", "Ti", "Ti", "Ti", "Ti", "Ti", "Ti", "H"], "cell": [[9.2738, 0.0, 0.0], [0.0, 10.582654, 0.0], [2.086605, -4.938572, 19.524311]], "positions": [[8.27529, -0.001912, 15.125653], [10.491317, 6.119226, 14.91392], [7.607887, 2.864495, 15.839206], [10.349258, -1.549903, 15.540308], [7.994084, 5.68496, 16.44982], [10.245383, 1.196483, 16.416415], [7.952809, -2.037487, 17.198609], [10.095906, 4.074872, 16.886047], [7.910103, 0.769797, 17.983843], [10.288495, -3.680868, 17.664465], [7.832742, 3.657281, 18.560736], [10.22225, -0.876412, 18.399843], [7.948214, -4.085221, 19.302494], [10.213771, 2.047244, 19.084854], [1.175339, 3.666694, 0.467796], [3.445968, 9.796166, 0.246011], [1.168649, 6.588058, 1.155946], [3.554351, 2.053075, 0.993687], [1.105224, 9.395513, 1.884561], [3.480209, 4.944689, 1.56842], [1.295399, 1.638212, 2.677808], [3.44037, 7.752927, 2.35755], [1.148293, 4.51609, 3.136479], [3.398394, 0.028631, 3.09964], [1.051026, 7.261348, 4.01563], [3.79077, 2.844285, 3.713362], [0.896101, -0.412171, 4.636602], [3.132601, 5.718056, 4.422273], [9.233221, 2.624103, 14.116474], [3.212719, -2.693823, 14.458591], [8.826333, 5.312532, 13.449815], [1.938601, 0.806165, 13.728588], [9.517053, -2.419163, 12.817197], [2.118388, 3.762253, 13.105034], [9.106604, 0.4124, 12.155612], [2.177851, 6.484878, 12.13262], [9.145296, 3.33468, 11.38875], [2.372113, -1.242563, 11.779368], [9.138456, 6.097069, 10.537373], [2.157225, 1.67078, 11.031639], [9.250591, -1.647038, 10.125329], [2.252609, 4.446646, 10.156005], [9.146609, 1.262187, 9.397493], [2.15155, 7.362942, 9.431048], [9.237732, 4.044281, 8.528214], [2.284839, -0.404278, 9.043055], [9.028684, 6.941663, 7.760623], [2.266288, 2.402919, 8.159206], [9.202284, -0.804736, 7.421081], [2.298387, 5.29512, 7.397915], [9.260111, 1.966421, 6.420528], [1.881118, 8.12679, 6.732646], [9.4645, 4.897531, 5.823805], [2.571151, 0.394979, 6.086661], [8.185141, 8.399042, 5.095818], [2.167639, 3.088337, 5.428108], [3.638664, -0.002393, 15.125031], [5.855318, 6.120652, 14.913431], [2.971724, 2.864382, 15.839154], [5.712873, -1.548459, 15.541208], [3.357342, 5.684773, 16.449462], [5.608095, 1.196924, 16.415912], [3.315493, -2.037315, 17.199346], [5.459121, 4.075677, 16.885055], [3.272925, 0.769589, 17.983114], [5.651097, -3.6796, 17.663272], [3.195348, 3.658073, 18.559523], [5.585672, -0.87629, 18.401322], [3.312936, -4.086056, 19.303259], [5.576962, 2.04681, 19.083735], [5.814173, 3.665727, 0.469069], [8.082311, 9.797893, 0.247585], [5.8046, 6.587393, 1.158048], [8.193112, 2.047992, 0.991382], [5.74447, 9.394153, 1.887204], [8.117251, 4.94735, 1.567383], [5.930925, 1.63671, 2.668988], [8.078301, 7.751479, 2.356667], [5.782022, 4.516912, 3.139312], [8.035363, 0.033054, 3.109372], [5.687519, 7.265164, 4.017326], [8.41928, 2.854005, 3.699969], [5.525934, -0.406811, 4.639136], [7.766612, 5.715751, 4.420695], [4.59335, 2.620438, 14.110058], [7.847901, -2.692184, 14.45645], [4.190259, 5.310777, 13.451922], [6.573828, 0.809249, 13.72931], [4.882447, -2.41903, 12.820898], [6.755335, 3.7651, 13.104408], [4.468941, 0.406664, 12.151433], [6.816457, 6.493371, 12.125778], [4.506721, 3.338922, 11.38819], [7.009195, -1.234081, 11.784417], [4.501073, 6.09955, 10.535844], [6.795046, 1.673972, 11.028172], [4.620196, -1.657682, 10.124696], [6.891328, 4.44608, 10.161887], [4.511973, 1.263669, 9.393677], [6.797861, 7.354324, 9.422135], [4.610555, 4.044927, 8.532389], [6.903225, -0.383385, 9.023725], [4.389662, 6.95529, 7.770651], [6.892224, 2.364552, 8.155917], [4.587467, -0.776086, 7.428847], [6.933369, 5.292202, 7.383169], [4.633745, 1.94325, 6.453757], [6.523858, 8.13174, 6.736516], [4.815689, 4.895384, 5.830225], [7.199944, 0.398028, 6.100703], [3.547554, 8.404787, 5.096927], [6.794486, 3.083845, 5.428526], [1.112227, 0.775844, 7.786988]]}, "relaxed_by_dft_angstrom": {"symbols": ["Ti", "Ti", "Ti", "Ti", "Ti", "Ti", "Ti", "Ti", "Ti", "Ti", "Ti", "Ti", "Ti", "Ti", "Ti", "Ti", "Ti", "Ti", "Ti", "Ti", "Ti", "Ti", "Ti", "Ti", "Ti", "Ti", "Ti", "Ti", "Ti", "Ti", "Ti", "Ti", "Ti", "Ti", "Ti", "Ti", "Ti", "Ti", "Ti", "Ti", "Ti", "Ti", "Ti", "Ti", "Ti", "Ti", "Ti", "Ti", "Ti", "Ti", "Ti", "Ti", "Ti", "Ti", "Ti", "Ti", "Ti", "Ti", "Ti", "Ti", "Ti", "Ti", "Ti", "Ti", "Ti", "Ti", "Ti", "Ti", "Ti", "Ti", "Ti", "Ti", "Ti", "Ti", "Ti", "Ti", "Ti", "Ti", "Ti", "Ti", "Ti", "Ti", "Ti", "Ti", "Ti", "Ti", "Ti", "Ti", "Ti", "Ti", "Ti", "Ti", "Ti", "Ti", "Ti", "Ti", "Ti", "Ti", "Ti", "Ti", "Ti", "Ti", "Ti", "Ti", "Ti", "Ti", "Ti", "Ti", "Ti", "Ti", "Ti", "Ti", "H"], "cell": [[9.2738, 0.0, 0.0], [0.0, 10.582654, 0.0], [2.086605, -4.938572, 19.524311]], "positions": [[8.270253, -0.005301, 15.127196], [10.491119, 6.118845, 14.911338], [7.608453, 2.861888, 15.840436], [10.346196, -1.552309, 15.537023], [7.992705, 5.679069, 16.444917], [10.245053, 1.193805, 16.417102], [7.950332, -2.040971, 17.193876], [10.098848, 4.071787, 16.883078], [7.910904, 0.76615, 17.986875], [10.285602, -3.684771, 17.662069], [7.837601, 3.658506, 18.558185], [10.222553, -0.879119, 18.395027], [7.947529, -4.084585, 19.300042], [10.216525, 2.045116, 19.086045], [1.175717, 3.665296, 0.465413], [3.445503, 9.794231, 0.249172], [1.171393, 6.588641, 1.154965], [3.554534, 2.055432, 0.985395], [1.107847, 9.389953, 1.889666], [3.482002, 4.940785, 1.561414], [1.294133, 1.638168, 2.664683], [3.444113, 7.74722, 2.352971], [1.146405, 4.515263, 3.134541], [3.403752, 0.027262, 3.093472], [1.050465, 7.263303, 4.018022], [3.789217, 2.845381, 3.711582], [0.902378, -0.401456, 4.644125], [3.127633, 5.714554, 4.419018], [9.236119, 2.623913, 14.118032], [3.208902, -2.694547, 14.457326], [8.826978, 5.309309, 13.444985], [1.936683, 0.80869, 13.73228], [9.515954, -2.421577, 12.819697], [2.119336, 3.768218, 13.106499], [9.103064, 0.411575, 12.157401], [2.175476, 6.490582, 12.130361], [9.143791, 3.329838, 11.388965], [2.367788, -1.235761, 11.781634], [9.134663, 6.099089, 10.539935], [2.169057, 1.675728, 11.045076], [9.230459, -1.656561, 10.126334], [2.251482, 4.452239, 10.155833], [9.161586, 1.262233, 9.410657], [2.154364, 7.365451, 9.435525], [9.227311, 4.051772, 8.526156], [2.257428, -0.404424, 9.027886], [9.034115, 6.941167, 7.763874], [2.2653, 2.420666, 8.16619], [9.185313, -0.797567, 7.422073], [2.300253, 5.295715, 7.398732], [9.277835, 1.966102, 6.411395], [1.883322, 8.135243, 6.734389], [9.463545, 4.894473, 5.824049], [2.599615, 0.395035, 6.088217], [8.187909, 8.403266, 5.093466], [2.16506, 3.080779, 5.421626], [3.630943, -0.00633, 15.129854], [5.854144, 6.119435, 14.912036], [2.969574, 2.861028, 15.839192], [5.709783, -1.549504, 15.528624], [3.355302, 5.678741, 16.444651], [5.609388, 1.19377, 16.415143], [3.31534, -2.041558, 17.194487], [5.461502, 4.071195, 16.880172], [3.274036, 0.767236, 17.986182], [5.648505, -3.686203, 17.659488], [3.200494, 3.65842, 18.558321], [5.585889, -0.877986, 18.392696], [3.311068, -4.086581, 19.301394], [5.57995, 2.045294, 19.082874], [5.813408, 3.663587, 0.466528], [8.081563, 9.79463, 0.250905], [5.807289, 6.588949, 1.155801], [8.194539, 2.052884, 0.990326], [5.745614, 9.389754, 1.889945], [8.117779, 4.941223, 1.56572], [5.929277, 1.635656, 2.655714], [8.080205, 7.746519, 2.356746], [5.782467, 4.520242, 3.138132], [8.040919, 0.027674, 3.101679], [5.687178, 7.266063, 4.02145], [8.41537, 2.846086, 3.707579], [5.534622, -0.398316, 4.640191], [7.764138, 5.714493, 4.42374], [4.5934, 2.621261, 14.113622], [7.848008, -2.695203, 14.457766], [4.193743, 5.309214, 13.446639], [6.574277, 0.811729, 13.730899], [4.873267, -2.422911, 12.815955], [6.75791, 3.761288, 13.107096], [4.47126, 0.404294, 12.170184], [6.809185, 6.490522, 12.127251], [4.508891, 3.341318, 11.390967], [7.00495, -1.241968, 11.79962], [4.495256, 6.100508, 10.534142], [6.790959, 1.669756, 11.027339], [4.613178, -1.647706, 10.126751], [6.886492, 4.454533, 10.168137], [4.508167, 1.258258, 9.391485], [6.791582, 7.352216, 9.427954], [4.61683, 4.043534, 8.525395], [6.896872, -0.386603, 9.030319], [4.393943, 6.951282, 7.772921], [6.903168, 2.362393, 8.171618], [4.579691, -0.779447, 7.426023], [6.928763, 5.309051, 7.380606], [4.644847, 1.951135, 6.455631], [6.521068, 8.140635, 6.74009], [4.818442, 4.908772, 5.825752], [7.213383, 0.403798, 6.101655], [3.548769, 8.406834, 5.090812], [6.797439, 3.093204, 5.446023], [1.119156, 0.788419, 7.794683]]}}, {"cell": "Σ13(31-40) tilt boundary with one H", "site": "interstitial, with like sites only 2.93 Å apart, 6 neighbours at 2.05–2.17 Å and the next at 3.43", "energy_from_the_grain_eV": -0.066, "k_mesh": [4, 3, 2], "energy_eV": -280495.45611044683, "stress_GPa": [[-3.2173, -0.0731, -0.141], [-0.0731, -0.4048, -0.0086], [-0.141, -0.0086, -0.9071]], "total_site_moment_bohr_magnetons": 0.0, "start_made_by": "relaxation in the learned potential PET-MAD", "start_angstrom": {"symbols": ["Ti", "Ti", "Ti", "Ti", "Ti", "Ti", "Ti", "Ti", "Ti", "Ti", "Ti", "Ti", "Ti", "Ti", "Ti", "Ti", "Ti", "Ti", "Ti", "Ti", "Ti", "Ti", "Ti", "Ti", "Ti", "Ti", "Ti", "Ti", "Ti", "Ti", "Ti", "Ti", "Ti", "Ti", "Ti", "Ti", "Ti", "Ti", "Ti", "Ti", "Ti", "Ti", "Ti", "Ti", "Ti", "Ti", "Ti", "Ti", "Ti", "Ti", "Ti", "Ti", "Ti", "Ti", "Ti", "Ti", "Ti", "Ti", "Ti", "Ti", "Ti", "Ti", "Ti", "Ti", "Ti", "Ti", "Ti", "Ti", "Ti", "Ti", "Ti", "Ti", "Ti", "Ti", "Ti", "Ti", "Ti", "Ti", "Ti", "Ti", "Ti", "Ti", "Ti", "Ti", "Ti", "Ti", "Ti", "Ti", "Ti", "Ti", "Ti", "Ti", "Ti", "Ti", "Ti", "Ti", "Ti", "Ti", "Ti", "Ti", "Ti", "Ti", "Ti", "Ti", "Ti", "Ti", "Ti", "Ti", "Ti", "Ti", "Ti", "Ti", "H"], "cell": [[9.2738, 0.0, 0.0], [0.0, 10.582654, 0.0], [2.086605, -4.938572, 19.524311]], "positions": [[8.26889, 0.002634, 15.118913], [10.487793, 6.120072, 14.906427], [7.600503, 2.866475, 15.833217], [10.338741, -1.546417, 15.545096], [7.989031, 5.68978, 16.451643], [10.246418, 1.200316, 16.417407], [7.939544, -2.026268, 17.196075], [10.081796, 4.065029, 16.866634], [7.914051, 0.77731, 17.978985], [10.270236, -3.644237, 17.648802], [7.841428, 3.660157, 18.557834], [10.220524, -0.879538, 18.399244], [7.955778, -4.083543, 19.296243], [10.218832, 2.046017, 19.088829], [1.182645, 3.658152, 0.466528], [3.446127, 9.793413, 0.24542], [1.174758, 6.589537, 1.155082], [3.568361, 2.050522, 0.996915], [1.106813, 9.388412, 1.890065], [3.486283, 4.941077, 1.575768], [1.30305, 1.637717, 2.663619], [3.441787, 7.749638, 2.359652], [1.149652, 4.51582, 3.140622], [3.399811, 0.031139, 3.102574], [1.05059, 7.259799, 4.019865], [3.796675, 2.845558, 3.712311], [0.903019, -0.412217, 4.635908], [3.131896, 5.714251, 4.425941], [9.227735, 2.624989, 14.116346], [3.203096, -2.691704, 14.45575], [8.821481, 5.311641, 13.453247], [1.933448, 0.812669, 13.724225], [9.509625, -2.415727, 12.814331], [2.114076, 3.766398, 13.105524], [9.10241, 0.412019, 12.156587], [2.171762, 6.492936, 12.12449], [9.142051, 3.337641, 11.388312], [2.363426, -1.233196, 11.779769], [9.129143, 6.097286, 10.535105], [2.158489, 1.672126, 11.021081], [9.244557, -1.64949, 10.121115], [2.243079, 4.453178, 10.159427], [9.149933, 1.257909, 9.388389], [2.146192, 7.357772, 9.427216], [9.231911, 4.036083, 8.530714], [2.263575, -0.388089, 9.013429], [9.024253, 6.943424, 7.767328], [2.248042, 2.375421, 8.156799], [9.225271, -0.785636, 7.423515], [2.288215, 5.297425, 7.389056], [9.275026, 1.940043, 6.448694], [1.879292, 8.128888, 6.734246], [9.457256, 4.892898, 5.827261], [2.566333, 0.396544, 6.10406], [8.187099, 8.4011, 5.098748], [2.163585, 3.082665, 5.430518], [3.63197, 0.001836, 15.120986], [5.84939, 6.119886, 14.911921], [2.962011, 2.864571, 15.833594], [5.701679, -1.549014, 15.535508], [3.361855, 5.686713, 16.422248], [5.600805, 1.197715, 16.422193], [3.31235, -2.031062, 17.192171], [5.456375, 4.075737, 16.891874], [3.277041, 0.770095, 17.991011], [5.640312, -3.681179, 17.663959], [3.217672, 3.625387, 18.568302], [5.583298, -0.882662, 18.40538], [3.326561, -4.076334, 19.311883], [5.589261, 2.037634, 19.092508], [5.821095, 3.669487, 0.463115], [8.073329, 9.790364, 0.264866], [5.814174, 6.592931, 1.159712], [8.199241, 2.054858, 0.998889], [5.740521, 9.394559, 1.889026], [8.123934, 4.944858, 1.571168], [5.940423, 1.633617, 2.668863], [8.078728, 7.754695, 2.361051], [5.791941, 4.510743, 3.136388], [8.037944, 0.026646, 3.102275], [5.687199, 7.258148, 4.021446], [8.432998, 2.846842, 3.713201], [5.539731, -0.413063, 4.636464], [7.768502, 5.713297, 4.425197], [4.59239, 2.634778, 14.121696], [7.847361, -2.693078, 14.462282], [4.187335, 5.317638, 13.443531], [6.567521, 0.814607, 13.726868], [4.871874, -2.414982, 12.812145], [6.751293, 3.764481, 13.098691], [4.465833, 0.414129, 12.157357], [6.809543, 6.49389, 12.128778], [4.503569, 3.335284, 11.389301], [7.00095, -1.232987, 11.783541], [4.493175, 6.098612, 10.532157], [6.796228, 1.672147, 11.020873], [4.607898, -1.648183, 10.119538], [6.878605, 4.4526, 10.160729], [4.512724, 1.257922, 9.388897], [6.783347, 7.357713, 9.429324], [4.595208, 4.035771, 8.529313], [6.900856, -0.388061, 9.014732], [4.386993, 6.943817, 7.76447], [6.884834, 2.37521, 8.1569], [4.588307, -0.784843, 7.422622], [6.924737, 5.297706, 7.389984], [4.637933, 1.939319, 6.4471], [6.516632, 8.129142, 6.735487], [4.821497, 4.891973, 5.825843], [7.20375, 0.396227, 6.105438], [3.547822, 8.403588, 5.093681], [6.800397, 3.082411, 5.430859], [2.085976, 5.286025, 18.113074]]}, "relaxed_by_dft_angstrom": {"symbols": ["Ti", "Ti", "Ti", "Ti", "Ti", "Ti", "Ti", "Ti", "Ti", "Ti", "Ti", "Ti", "Ti", "Ti", "Ti", "Ti", "Ti", "Ti", "Ti", "Ti", "Ti", "Ti", "Ti", "Ti", "Ti", "Ti", "Ti", "Ti", "Ti", "Ti", "Ti", "Ti", "Ti", "Ti", "Ti", "Ti", "Ti", "Ti", "Ti", "Ti", "Ti", "Ti", "Ti", "Ti", "Ti", "Ti", "Ti", "Ti", "Ti", "Ti", "Ti", "Ti", "Ti", "Ti", "Ti", "Ti", "Ti", "Ti", "Ti", "Ti", "Ti", "Ti", "Ti", "Ti", "Ti", "Ti", "Ti", "Ti", "Ti", "Ti", "Ti", "Ti", "Ti", "Ti", "Ti", "Ti", "Ti", "Ti", "Ti", "Ti", "Ti", "Ti", "Ti", "Ti", "Ti", "Ti", "Ti", "Ti", "Ti", "Ti", "Ti", "Ti", "Ti", "Ti", "Ti", "Ti", "Ti", "Ti", "Ti", "Ti", "Ti", "Ti", "Ti", "Ti", "Ti", "Ti", "Ti", "Ti", "Ti", "Ti", "Ti", "Ti", "H"], "cell": [[9.2738, 0.0, 0.0], [0.0, 10.582654, 0.0], [2.086605, -4.938572, 19.524311]], "positions": [[8.264151, -2.5e-05, 15.129163], [10.503271, 6.112647, 14.896173], [7.591695, 2.863892, 15.844903], [10.338247, -1.548825, 15.539333], [7.994919, 5.678972, 16.436785], [10.245838, 1.199321, 16.419661], [7.942259, -2.036223, 17.191646], [10.083059, 4.064928, 16.859667], [7.914474, 0.76471, 17.984535], [10.280122, -3.640431, 17.63923], [7.839711, 3.663862, 18.562548], [10.224048, -0.883471, 18.390399], [7.955029, -4.089653, 19.297967], [10.208365, 2.039812, 19.085167], [1.186737, 3.652866, 0.468389], [3.440495, 9.803147, 0.253235], [1.17643, 6.587654, 1.155068], [3.569092, 2.048682, 0.986505], [1.111766, 9.387213, 1.903868], [3.486068, 4.940703, 1.564044], [1.296986, 1.633323, 2.651917], [3.44032, 7.745396, 2.36068], [1.149985, 4.512944, 3.136959], [3.399921, 0.030022, 3.11343], [1.046259, 7.258592, 4.022432], [3.783302, 2.84804, 3.708356], [0.901444, -0.402673, 4.642093], [3.126018, 5.71334, 4.423897], [9.231391, 2.628752, 14.125983], [3.206642, -2.694205, 14.456343], [8.823246, 5.312469, 13.444856], [1.933412, 0.813706, 13.730171], [9.510788, -2.420049, 12.814904], [2.115781, 3.764279, 13.098034], [9.103601, 0.415002, 12.162567], [2.170493, 6.492087, 12.12659], [9.143304, 3.334008, 11.390238], [2.364156, -1.233109, 11.781235], [9.129421, 6.09873, 10.536363], [2.159838, 1.671226, 11.022373], [9.245686, -1.646957, 10.121195], [2.243303, 4.4512, 10.158986], [9.149422, 1.258207, 9.391609], [2.14717, 7.358698, 9.430704], [9.232635, 4.039132, 8.528484], [2.264199, -0.389843, 9.014788], [9.028614, 6.947093, 7.770574], [2.249398, 2.376076, 8.161198], [9.222988, -0.779592, 7.422541], [2.287599, 5.297441, 7.391419], [9.275291, 1.948092, 6.452059], [1.884187, 8.128709, 6.738271], [9.455779, 4.900447, 5.824858], [2.567095, 0.399636, 6.108945], [8.187086, 8.405205, 5.096826], [2.160371, 3.084855, 5.432221], [3.627353, -0.003449, 15.125102], [5.858046, 6.121425, 14.915508], [2.951234, 2.863432, 15.827], [5.707753, -1.544387, 15.519441], [3.363178, 5.68149, 16.42065], [5.603006, 1.193679, 16.418836], [3.328944, -2.031252, 17.185718], [5.452081, 4.073988, 16.883175], [3.282625, 0.769005, 17.999098], [5.645644, -3.683829, 17.664412], [3.209034, 3.613931, 18.568076], [5.588721, -0.872346, 18.396881], [3.305895, -4.068735, 19.309638], [5.59005, 2.047939, 19.090689], [5.819675, 3.67021, 0.464467], [8.085717, 9.787452, 0.277987], [5.810578, 6.585462, 1.163783], [8.18868, 2.061753, 1.000598], [5.734418, 9.393733, 1.887023], [8.125431, 4.943564, 1.56292], [5.931861, 1.638172, 2.670971], [8.073274, 7.754547, 2.358186], [5.788972, 4.511851, 3.135347], [8.033857, 0.023802, 3.098269], [5.684438, 7.263737, 4.021671], [8.424408, 2.843786, 3.715874], [5.53922, -0.407604, 4.640396], [7.761421, 5.714893, 4.421943], [4.590893, 2.626933, 14.117988], [7.847539, -2.689778, 14.455177], [4.187015, 5.314725, 13.445249], [6.569302, 0.813519, 13.72647], [4.870822, -2.418423, 12.809655], [6.753499, 3.763416, 13.104197], [4.467649, 0.411286, 12.160477], [6.807125, 6.491034, 12.129032], [4.50818, 3.335286, 11.389086], [7.00203, -1.235, 11.785907], [4.493416, 6.099417, 10.536982], [6.795924, 1.670663, 11.022438], [4.609424, -1.647109, 10.118929], [6.880092, 4.452497, 10.161548], [4.511652, 1.25835, 9.388956], [6.784481, 7.358408, 9.43335], [4.597091, 4.04009, 8.526966], [6.90132, -0.389397, 9.015871], [4.391944, 6.94742, 7.769955], [6.884466, 2.374404, 8.16245], [4.587482, -0.778509, 7.42095], [6.92454, 5.298973, 7.391923], [4.638449, 1.948688, 6.443503], [6.521051, 8.129502, 6.73855], [4.81886, 4.901303, 5.825325], [7.205068, 0.399653, 6.105656], [3.54558, 8.406738, 5.093048], [6.800678, 3.088218, 5.436397], [2.106329, 5.279365, 18.109234]]}}, {"cell": "Σ13(31-40) tilt boundary with one H", "site": "in place of one Ti, 0.8 Å from site 1, 4 neighbours at 1.90–1.98 Å and the next at 2.87", "energy_from_the_grain_eV": 0.427, "k_mesh": [4, 3, 2], "energy_eV": -277990.53565340495, "stress_GPa": [[-2.2471, -0.0153, -0.8201], [-0.0153, -0.1168, -0.0608], [-0.8201, -0.0608, 0.3086]], "total_site_moment_bohr_magnetons": 0.0, "start_made_by": "relaxation in the learned potential PET-MAD", "start_angstrom": {"symbols": ["Ti", "Ti", "Ti", "Ti", "Ti", "Ti", "Ti", "Ti", "Ti", "Ti", "Ti", "Ti", "Ti", "Ti", "Ti", "Ti", "Ti", "Ti", "Ti", "Ti", "Ti", "Ti", "Ti", "Ti", "Ti", "Ti", "Ti", "Ti", "Ti", "Ti", "Ti", "Ti", "Ti", "Ti", "Ti", "Ti", "Ti", "Ti", "Ti", "Ti", "Ti", "Ti", "Ti", "Ti", "Ti", "Ti", "Ti", "Ti", "Ti", "Ti", "Ti", "Ti", "Ti", "Ti", "Ti", "Ti", "Ti", "Ti", "Ti", "Ti", "Ti", "Ti", "Ti", "Ti", "Ti", "Ti", "Ti", "Ti", "Ti", "Ti", "Ti", "Ti", "Ti", "Ti", "Ti", "Ti", "Ti", "Ti", "Ti", "Ti", "Ti", "Ti", "Ti", "Ti", "Ti", "Ti", "Ti", "Ti", "H", "Ti", "Ti", "Ti", "Ti", "Ti", "Ti", "Ti", "Ti", "Ti", "Ti", "Ti", "Ti", "Ti", "Ti", "Ti", "Ti", "Ti", "Ti", "Ti", "Ti", "Ti", "Ti", "Ti"], "cell": [[9.2738, 0.0, 0.0], [0.0, 10.582654, 0.0], [2.086605, -4.938572, 19.524311]], "positions": [[8.355937, -0.107867, 15.016571], [10.660032, 6.144141, 14.902436], [7.65648, 2.857231, 15.87926], [10.665899, -1.613241, 15.234437], [8.077273, 5.568658, 16.463025], [10.316587, 1.082864, 16.357744], [8.071062, -1.967465, 17.18502], [10.169984, 4.040254, 16.903849], [7.965011, 0.738345, 17.985698], [10.354693, -3.694254, 17.591096], [7.872991, 3.633332, 18.602553], [10.345641, -0.937562, 18.303582], [8.002795, -4.104631, 19.333009], [10.24916, 1.994189, 19.051841], [1.209151, 3.632122, 0.411656], [3.472771, 9.791236, 0.269551], [1.178011, 6.564891, 1.154254], [3.581695, 2.023513, 1.021205], [1.111393, 9.411635, 1.891778], [3.491353, 4.908897, 1.556604], [1.282232, 1.620555, 2.661746], [3.426111, 7.73025, 2.369148], [1.128878, 4.495607, 3.123057], [3.377462, 0.007832, 3.157959], [1.014262, 7.257894, 4.021294], [3.776828, 2.828031, 3.738659], [0.861366, -0.419158, 4.663498], [3.092171, 5.701411, 4.430319], [9.289884, 2.672181, 14.164916], [3.957387, -2.427429, 13.595686], [8.861088, 5.334421, 13.429951], [1.989831, 0.873675, 13.676106], [9.357341, -2.343455, 12.764247], [2.145361, 3.80229, 13.114751], [9.040514, 0.476228, 12.134384], [2.059154, 6.53001, 12.173317], [9.092072, 3.322183, 11.42441], [2.152252, -1.090799, 11.671269], [8.972073, 6.120045, 10.634114], [2.109816, 1.742838, 10.986005], [9.020668, -1.598003, 10.210438], [2.147366, 4.510988, 10.179621], [9.099499, 1.261847, 9.368895], [2.004233, 7.40855, 9.48071], [9.143484, 4.049719, 8.57734], [2.177641, -0.411779, 9.011025], [8.956093, 6.912751, 7.81249], [2.195087, 2.415492, 8.154905], [9.10438, -0.826087, 7.479046], [2.236534, 5.298188, 7.418816], [9.232036, 1.93755, 6.471711], [1.795414, 8.110583, 6.745135], [9.422828, 4.883567, 5.844486], [2.520606, 0.382734, 6.160905], [8.131947, 8.384341, 5.117584], [2.127293, 3.063316, 5.427282], [3.747525, 0.02356, 15.097531], [5.908387, 6.099852, 14.999803], [3.009976, 2.857637, 15.861174], [5.917438, -1.515962, 15.455953], [3.441257, 5.691009, 16.440938], [5.674582, 1.168421, 16.434762], [3.475799, -2.126443, 16.933988], [5.505693, 4.063002, 16.945003], [3.324075, 0.752992, 17.945174], [5.769786, -3.684909, 17.666936], [3.232192, 3.651481, 18.590415], [5.62232, -0.929607, 18.361504], [3.366036, -4.057239, 19.218486], [5.606133, 2.014192, 19.096952], [5.855703, 3.646034, 0.429895], [8.11205, 9.780891, 0.253235], [5.818573, 6.569262, 1.172689], [8.222291, 2.027539, 0.990078], [5.745698, 9.381761, 1.919951], [8.132204, 4.913599, 1.529194], [5.923724, 1.620953, 2.680053], [8.077278, 7.726037, 2.347103], [5.775486, 4.490851, 3.132653], [8.014044, 0.008365, 3.135904], [5.648641, 7.249791, 4.031061], [8.408062, 2.833876, 3.723124], [5.502482, -0.422297, 4.685274], [7.731121, 5.694862, 4.422596], [4.656978, 2.718711, 14.198258], [8.125711, -2.912015, 14.716412], [4.201588, 5.319915, 13.458342], [6.652513, 1.114716, 13.723827], [5.270619, -2.299468, 12.109075], [6.758944, 3.920253, 13.132663], [4.408454, 0.517784, 12.173824], [6.519426, 6.708726, 12.280159], [4.48146, 3.317404, 11.429491], [6.773671, -1.15663, 12.288778], [4.333619, 6.089304, 10.584978], [6.750701, 1.649394, 11.021088], [4.52354, -1.722954, 10.389612], [6.786482, 4.529835, 10.255752], [4.434823, 1.229318, 9.425894], [6.659613, 7.316928, 9.452113], [4.542792, 4.038949, 8.584824], [6.772351, -0.401907, 9.169964], [4.308163, 6.94246, 7.834026], [6.819101, 2.349929, 8.212282], [4.55034, -0.831673, 7.522909], [6.868, 5.28257, 7.391898], [4.598058, 1.917657, 6.492056], [6.454, 8.111887, 6.769407], [4.763208, 4.87866, 5.854037], [7.153359, 0.386176, 6.159466], [3.50712, 8.387164, 5.141714], [6.756149, 3.067235, 5.452525]]}, "relaxed_by_dft_angstrom": {"symbols": ["Ti", "Ti", "Ti", "Ti", "Ti", "Ti", "Ti", "Ti", "Ti", "Ti", "Ti", "Ti", "Ti", "Ti", "Ti", "Ti", "Ti", "Ti", "Ti", "Ti", "Ti", "Ti", "Ti", "Ti", "Ti", "Ti", "Ti", "Ti", "Ti", "Ti", "Ti", "Ti", "Ti", "Ti", "Ti", "Ti", "Ti", "Ti", "Ti", "Ti", "Ti", "Ti", "Ti", "Ti", "Ti", "Ti", "Ti", "Ti", "Ti", "Ti", "Ti", "Ti", "Ti", "Ti", "Ti", "Ti", "Ti", "Ti", "Ti", "Ti", "Ti", "Ti", "Ti", "Ti", "Ti", "Ti", "Ti", "Ti", "Ti", "Ti", "Ti", "Ti", "Ti", "Ti", "Ti", "Ti", "Ti", "Ti", "Ti", "Ti", "Ti", "Ti", "Ti", "Ti", "Ti", "Ti", "Ti", "Ti", "H", "Ti", "Ti", "Ti", "Ti", "Ti", "Ti", "Ti", "Ti", "Ti", "Ti", "Ti", "Ti", "Ti", "Ti", "Ti", "Ti", "Ti", "Ti", "Ti", "Ti", "Ti", "Ti", "Ti"], "cell": [[9.2738, 0.0, 0.0], [0.0, 10.582654, 0.0], [2.086605, -4.938572, 19.524311]], "positions": [[8.35954, -0.07689, 15.047343], [10.609944, 6.148526, 14.898793], [7.661779, 2.854969, 15.894142], [10.667488, -1.633167, 15.206756], [8.082879, 5.586211, 16.452159], [10.32901, 1.100662, 16.376778], [8.082022, -1.970055, 17.177573], [10.181995, 4.047576, 16.903657], [7.987431, 0.73492, 18.00313], [10.366504, -3.696415, 17.592613], [7.887698, 3.643007, 18.590311], [10.353062, -0.897219, 18.317233], [8.016589, -4.10285, 19.321868], [10.274815, 2.022366, 19.060488], [1.231611, 3.633756, 0.417222], [3.491789, 9.795256, 0.285801], [1.20785, 6.567546, 1.150147], [3.60275, 2.039149, 1.012885], [1.136405, 9.395915, 1.888933], [3.522156, 4.913198, 1.557795], [1.305845, 1.610693, 2.64377], [3.449899, 7.729583, 2.37412], [1.160588, 4.49184, 3.119628], [3.403608, 0.003799, 3.156808], [1.028554, 7.252202, 4.018178], [3.794743, 2.823269, 3.737338], [0.883276, -0.423595, 4.663081], [3.096275, 5.695046, 4.436585], [9.252339, 2.687259, 14.185335], [3.959565, -2.378258, 13.512288], [8.871938, 5.360772, 13.39367], [1.954646, 0.909078, 13.692316], [9.361576, -2.366624, 12.759675], [2.111597, 3.804469, 13.090574], [8.998913, 0.454031, 12.167921], [2.076207, 6.542922, 12.170779], [9.05726, 3.282337, 11.438286], [2.150801, -1.0835, 11.710743], [8.987818, 6.098139, 10.618953], [2.066994, 1.721421, 10.98808], [9.024443, -1.623121, 10.197594], [2.13553, 4.475819, 10.182392], [9.063613, 1.24004, 9.384369], [2.002686, 7.395303, 9.474243], [9.126231, 4.027137, 8.575195], [2.157989, -0.41684, 9.010804], [8.948942, 6.911242, 7.826699], [2.17227, 2.407175, 8.158818], [9.081234, -0.817035, 7.482359], [2.221972, 5.290323, 7.41584], [9.226176, 1.939543, 6.469987], [1.779953, 8.107596, 6.745178], [9.412759, 4.88187, 5.840294], [2.522671, 0.367693, 6.157041], [8.142163, 8.385891, 5.121151], [2.129134, 3.054565, 5.426867], [3.766159, 0.049245, 15.115404], [5.932351, 6.103358, 14.975549], [2.991329, 2.88037, 15.832594], [5.888377, -1.520244, 15.4582], [3.454873, 5.737682, 16.370329], [5.687599, 1.188793, 16.458039], [3.47518, -2.101963, 16.983813], [5.505164, 4.081249, 16.922456], [3.353517, 0.766435, 17.956466], [5.786664, -3.675522, 17.64994], [3.258969, 3.663881, 18.568882], [5.631173, -0.894643, 18.37407], [3.37637, -4.07693, 19.218906], [5.630548, 2.036309, 19.106069], [5.880863, 3.644472, 0.429641], [8.132068, 9.776562, 0.25697], [5.849004, 6.57243, 1.177722], [8.242509, 2.034689, 0.989329], [5.774285, 9.374065, 1.919248], [8.16454, 4.91292, 1.533565], [5.945704, 1.618151, 2.675285], [8.100171, 7.725171, 2.357864], [5.807107, 4.482019, 3.134416], [8.040453, 0.008866, 3.133828], [5.665141, 7.240986, 4.031624], [8.428439, 2.832059, 3.720773], [5.519365, -0.427641, 4.691839], [7.733502, 5.68968, 4.432666], [4.649314, 2.737434, 14.21946], [8.054888, -2.880606, 14.657374], [4.18614, 5.328693, 13.455959], [6.628809, 1.109412, 13.746794], [5.29151, -2.303961, 12.130149], [6.730711, 3.946875, 13.119257], [4.345811, 0.480485, 12.222111], [6.486452, 6.755472, 12.258346], [4.437457, 3.286997, 11.435199], [6.784115, -1.126884, 12.232839], [4.355101, 6.050057, 10.586201], [6.705497, 1.659803, 11.04096], [4.481847, -1.741884, 10.410345], [6.783923, 4.48369, 10.247295], [4.397697, 1.216003, 9.437473], [6.631544, 7.318741, 9.450125], [4.522219, 4.011233, 8.578461], [6.733528, -0.415448, 9.168904], [4.300013, 6.933179, 7.816134], [6.800705, 2.342585, 8.218936], [4.522891, -0.848509, 7.51951], [6.856052, 5.27068, 7.413489], [4.589242, 1.902539, 6.500224], [6.455339, 8.104235, 6.767313], [4.75408, 4.865084, 5.854633], [7.151802, 0.386561, 6.162466], [3.52053, 8.376714, 5.146137], [6.756283, 3.064319, 5.463026]]}}, {"cell": "clean (10-11) twin boundary", "k_mesh": [4, 6, 1], "energy_eV": -210366.14538684112, "stress_GPa": [[1.9174, 0.0083, -0.1148], [0.0083, -0.379, 0.297], [-0.1148, 0.297, -0.4918]], "total_site_moment_bohr_magnetons": 0.0, "start_made_by": "relaxation in the learned potential PET-MAD", "start_angstrom": {"symbols": ["Ti", "Ti", "Ti", "Ti", "Ti", "Ti", "Ti", "Ti", "Ti", "Ti", "Ti", "Ti", "Ti", "Ti", "Ti", "Ti", "Ti", "Ti", "Ti", "Ti", "Ti", "Ti", "Ti", "Ti", "Ti", "Ti", "Ti", "Ti", "Ti", "Ti", "Ti", "Ti", "Ti", "Ti", "Ti", "Ti", "Ti", "Ti", "Ti", "Ti", "Ti", "Ti", "Ti", "Ti", "Ti", "Ti", "Ti", "Ti", "Ti", "Ti", "Ti", "Ti", "Ti", "Ti", "Ti", "Ti", "Ti", "Ti", "Ti", "Ti", "Ti", "Ti", "Ti", "Ti", "Ti", "Ti", "Ti", "Ti", "Ti", "Ti", "Ti", "Ti", "Ti", "Ti", "Ti", "Ti", "Ti", "Ti", "Ti", "Ti", "Ti", "Ti", "Ti", "Ti"], "cell": [[8.8053, -0.0, 0.0], [-1.46755, 5.287906, 0.0], [-0.073378, 0.969449, 31.313173]], "positions": [[3.486124, 5.436102, 23.640529], [3.490704, 1.723911, 25.576501], [2.013436, 4.234139, 25.853377], [0.542851, 2.951038, 27.968863], [3.483304, 5.728514, 27.950425], [2.016021, 4.259084, 30.094539], [0.551189, 1.717879, 30.318815], [3.560421, 4.540173, 1.024664], [2.095589, 1.998968, 1.24894], [0.628306, 0.529538, 3.393053], [3.568759, 3.307015, 3.374616], [2.098174, 2.023913, 5.490102], [3.556006, 4.534141, 5.766978], [0.625486, 0.82195, 7.702949], [2.029194, 2.969499, 23.308551], [0.556047, 1.35005, 21.420337], [3.504996, 4.187497, 21.060325], [2.030999, 2.549173, 19.199311], [2.048123, 5.394744, 18.825165], [3.50841, 3.748591, 16.974285], [2.059592, 1.309107, 16.595718], [2.052018, 4.948945, 14.74776], [0.6032, 2.509461, 14.369194], [2.063487, 0.863308, 12.518314], [2.080611, 3.708879, 12.144168], [0.606614, 2.070555, 10.283154], [3.555563, 4.908002, 9.923141], [2.082416, 3.288553, 8.034928], [6.421224, 5.436102, 23.640529], [6.425804, 1.723911, 25.576501], [4.948536, 4.234139, 25.853377], [3.477951, 2.951038, 27.968863], [6.418404, 5.728514, 27.950425], [4.951121, 4.259084, 30.094539], [3.486289, 1.717879, 30.318815], [6.495521, 4.540173, 1.024664], [5.030689, 1.998968, 1.24894], [3.563406, 0.529538, 3.393053], [6.503859, 3.307015, 3.374616], [5.033274, 2.023913, 5.490102], [6.491106, 4.534141, 5.766978], [3.560586, 0.82195, 7.702949], [4.964294, 2.969499, 23.308551], [3.491147, 1.35005, 21.420337], [6.440096, 4.187497, 21.060325], [4.966099, 2.549173, 19.199311], [4.983223, 5.394744, 18.825165], [6.44351, 3.748591, 16.974285], [4.994692, 1.309107, 16.595718], [4.987118, 4.948945, 14.74776], [3.5383, 2.509461, 14.369194], [4.998587, 0.863308, 12.518314], [5.015711, 3.708879, 12.144168], [3.541714, 2.070555, 10.283154], [6.490663, 4.908002, 9.923141], [5.017516, 3.288553, 8.034928], [0.551024, 5.436102, 23.640529], [0.555604, 1.723911, 25.576501], [-0.921664, 4.234139, 25.853377], [6.413051, 2.951038, 27.968863], [0.548204, 5.728514, 27.950425], [-0.919079, 4.259084, 30.094539], [6.421389, 1.717879, 30.318815], [0.625321, 4.540173, 1.024664], [7.965789, 1.998968, 1.24894], [6.498506, 0.529538, 3.393053], [0.633659, 3.307015, 3.374616], [7.968374, 2.023913, 5.490102], [0.620906, 4.534141, 5.766978], [6.495686, 0.82195, 7.702949], [7.899394, 2.969499, 23.308551], [6.426247, 1.35005, 21.420337], [0.569896, 4.187497, 21.060325], [7.901199, 2.549173, 19.199311], [-0.886977, 5.394744, 18.825165], [0.57331, 3.748591, 16.974285], [7.929792, 1.309107, 16.595718], [-0.883082, 4.948945, 14.74776], [6.4734, 2.509461, 14.369194], [7.933687, 0.863308, 12.518314], [-0.854489, 3.708879, 12.144168], [6.476814, 2.070555, 10.283154], [0.620463, 4.908002, 9.923141], [-0.852684, 3.288553, 8.034928]]}, "relaxed_by_dft_angstrom": {"symbols": ["Ti", "Ti", "Ti", "Ti", "Ti", "Ti", "Ti", "Ti", "Ti", "Ti", "Ti", "Ti", "Ti", "Ti", "Ti", "Ti", "Ti", "Ti", "Ti", "Ti", "Ti", "Ti", "Ti", "Ti", "Ti", "Ti", "Ti", "Ti", "Ti", "Ti", "Ti", "Ti", "Ti", "Ti", "Ti", "Ti", "Ti", "Ti", "Ti", "Ti", "Ti", "Ti", "Ti", "Ti", "Ti", "Ti", "Ti", "Ti", "Ti", "Ti", "Ti", "Ti", "Ti", "Ti", "Ti", "Ti", "Ti", "Ti", "Ti", "Ti", "Ti", "Ti", "Ti", "Ti", "Ti", "Ti", "Ti", "Ti", "Ti", "Ti", "Ti", "Ti", "Ti", "Ti", "Ti", "Ti", "Ti", "Ti", "Ti", "Ti", "Ti", "Ti", "Ti", "Ti"], "cell": [[8.8053, 0.0, 0.0], [-1.46755, 5.287906, 0.0], [-0.073378, 0.969449, 31.313173]], "positions": [[3.495286, 5.414456, 23.63594], [3.494652, 1.707471, 25.536297], [2.023453, 4.215751, 25.852533], [0.554068, 2.956346, 27.962268], [3.489871, 5.748814, 27.931642], [2.02027, 4.261156, 30.074581], [0.552258, 1.728696, 30.354635], [3.559352, 4.529356, 0.988843], [2.09134, 1.996896, 1.268897], [0.621739, 0.509238, 3.411836], [3.557542, 3.301706, 3.381211], [2.088157, 2.042301, 5.490946], [3.552058, 4.550581, 5.807181], [0.616324, 0.843596, 7.707539], [2.031868, 2.946477, 23.2965], [0.565775, 1.336462, 21.414758], [3.506016, 4.17412, 21.056302], [2.039961, 2.541914, 19.194436], [2.046486, 5.387071, 18.822816], [3.515363, 3.746804, 16.9704], [2.055124, 1.305577, 16.597514], [2.056486, 4.952475, 14.745965], [0.596247, 2.511248, 14.373079], [2.065124, 0.870981, 12.520663], [2.071649, 3.716138, 12.149042], [0.605594, 2.083932, 10.287177], [3.545835, 4.92159, 9.92872], [2.079742, 3.311575, 8.046978], [6.430386, 5.414456, 23.63594], [6.429752, 1.707471, 25.536297], [4.958553, 4.215751, 25.852533], [3.489168, 2.956346, 27.962268], [6.424971, 5.748814, 27.931642], [4.95537, 4.261156, 30.074581], [3.487358, 1.728696, 30.354635], [6.494452, 4.529356, 0.988843], [5.02644, 1.996896, 1.268897], [3.556839, 0.509238, 3.411836], [6.492642, 3.301706, 3.381211], [5.023257, 2.042301, 5.490946], [6.487158, 4.550581, 5.807181], [3.551424, 0.843596, 7.707539], [4.966968, 2.946477, 23.2965], [3.500875, 1.336462, 21.414758], [6.441116, 4.17412, 21.056302], [4.975061, 2.541914, 19.194436], [4.981586, 5.387071, 18.822816], [6.450463, 3.746804, 16.9704], [4.990224, 1.305577, 16.597514], [4.991586, 4.952475, 14.745965], [3.531347, 2.511248, 14.373079], [5.000224, 0.870981, 12.520663], [5.006749, 3.716138, 12.149042], [3.540694, 2.083932, 10.287177], [6.480935, 4.92159, 9.92872], [5.014842, 3.311575, 8.046978], [0.560186, 5.414456, 23.63594], [0.559552, 1.707471, 25.536297], [-0.911647, 4.215751, 25.852533], [6.424268, 2.956346, 27.962268], [0.554771, 5.748814, 27.931642], [-0.91483, 4.261156, 30.074581], [6.422458, 1.728696, 30.354635], [0.624252, 4.529356, 0.988843], [7.96154, 1.996896, 1.268897], [6.491939, 0.509238, 3.411836], [0.622442, 3.301706, 3.381211], [7.958357, 2.042301, 5.490946], [0.616958, 4.550581, 5.807181], [6.486524, 0.843596, 7.707539], [7.902068, 2.946477, 23.2965], [6.435975, 1.336462, 21.414758], [0.570916, 4.17412, 21.056302], [7.910161, 2.541914, 19.194436], [-0.888614, 5.387071, 18.822816], [0.580263, 3.746804, 16.9704], [7.925324, 1.305577, 16.597514], [-0.878614, 4.952475, 14.745965], [6.466447, 2.511248, 14.373079], [7.935324, 0.870981, 12.520663], [-0.863451, 3.716138, 12.149042], [6.475794, 2.083932, 10.287177], [0.610735, 4.92159, 9.92872], [-0.855358, 3.311575, 8.046978]]}}, {"cell": "(10-11) twin boundary with one H", "site": "interstitial, with like sites only 2.94 Å apart, 6 neighbours at 2.04–2.28 Å and the next at 3.50", "energy_from_the_grain_eV": -0.073, "k_mesh": [4, 6, 1], "energy_eV": -210382.69588892852, "stress_GPa": [[1.8395, 0.0053, -0.1053], [0.0053, -0.5423, 0.2512], [-0.1053, 0.2512, -0.5952]], "total_site_moment_bohr_magnetons": 0.0, "start_made_by": "relaxation in the learned potential PET-MAD", "start_angstrom": {"symbols": ["Ti", "Ti", "Ti", "Ti", "Ti", "Ti", "Ti", "Ti", "Ti", "Ti", "Ti", "Ti", "Ti", "Ti", "Ti", "Ti", "Ti", "Ti", "Ti", "Ti", "Ti", "Ti", "Ti", "Ti", "Ti", "Ti", "Ti", "Ti", "Ti", "Ti", "Ti", "Ti", "Ti", "Ti", "Ti", "Ti", "Ti", "Ti", "Ti", "Ti", "Ti", "Ti", "Ti", "Ti", "Ti", "Ti", "Ti", "Ti", "Ti", "Ti", "Ti", "Ti", "Ti", "Ti", "Ti", "Ti", "Ti", "Ti", "Ti", "Ti", "Ti", "Ti", "Ti", "Ti", "Ti", "Ti", "Ti", "Ti", "Ti", "Ti", "Ti", "Ti", "Ti", "Ti", "Ti", "Ti", "Ti", "Ti", "Ti", "Ti", "Ti", "Ti", "Ti", "Ti", "H"], "cell": [[8.8053, 0.0, 0.0], [-1.46755, 5.287906, 0.0], [-0.073378, 0.969449, 31.313173]], "positions": [[3.494011, 5.415569, 23.6312], [3.49747, 1.704025, 25.538271], [2.026336, 4.213771, 25.84564], [0.558211, 2.963932, 27.961047], [3.498241, 5.735785, 27.923211], [2.027025, 4.267534, 30.08338], [0.591102, 1.740725, 30.355723], [3.563628, 4.54141, 1.0058], [2.085745, 2.005619, 1.260369], [0.61979, 0.51089, 3.422387], [3.554405, 3.309493, 3.393003], [2.088754, 2.044, 5.502154], [3.550701, 4.551659, 5.818886], [0.616447, 0.845544, 7.717034], [2.033719, 2.946325, 23.293778], [0.566771, 1.33707, 21.413719], [3.506362, 4.17592, 21.053826], [2.040393, 2.543386, 19.194244], [2.046966, 5.389124, 18.821736], [3.515649, 3.748543, 16.972776], [2.055192, 1.307784, 16.598607], [2.056712, 4.954313, 14.750308], [0.596139, 2.513691, 14.376442], [2.065031, 0.872958, 12.526996], [2.071748, 3.71871, 12.154597], [0.606008, 2.086003, 10.295094], [3.545764, 4.924035, 9.936115], [2.079642, 3.313189, 8.055612], [6.432604, 5.415453, 23.633586], [6.430398, 1.703532, 25.528718], [4.960844, 4.214684, 25.84819], [3.488965, 2.95036, 27.973597], [6.433646, 5.749535, 27.907332], [4.931109, 4.252115, 30.072154], [3.487263, 1.732358, 30.366295], [6.497054, 4.542264, 1.01242], [5.033668, 2.003179, 1.264084], [3.559635, 0.518915, 3.418939], [6.488681, 3.298804, 3.394305], [5.021777, 2.044017, 5.503561], [6.487636, 4.55191, 5.818297], [3.551306, 0.845882, 7.718037], [4.966482, 2.947682, 23.292515], [3.501669, 1.338194, 21.412189], [6.441578, 4.176112, 21.054061], [4.975813, 2.543652, 19.194933], [4.981869, 5.389515, 18.822773], [6.450821, 3.748323, 16.9732], [4.990301, 1.308003, 16.598968], [4.991588, 4.954246, 14.750253], [3.531402, 2.513716, 14.376401], [5.000382, 0.872844, 12.526801], [5.00694, 3.718974, 12.154385], [3.5406, 2.085841, 10.295562], [6.480944, 4.924189, 9.935971], [5.015114, 3.313259, 8.056651], [0.563361, 5.415382, 23.632537], [0.560972, 1.704281, 25.535219], [-0.9103, 4.215324, 25.843954], [6.424347, 2.960869, 27.94954], [0.553453, 5.741573, 27.92325], [-0.883463, 4.238102, 30.077917], [6.390604, 1.754041, 30.360475], [0.624115, 4.543277, 1.006049], [7.962437, 2.004985, 1.279109], [6.499905, 0.507766, 3.422928], [0.620934, 3.306921, 3.390761], [7.959377, 2.044275, 5.503665], [0.619067, 4.551796, 5.817786], [6.486629, 0.845952, 7.71638], [7.904191, 2.947967, 23.290186], [6.436512, 1.337607, 21.415251], [0.572409, 4.17565, 21.053917], [7.910883, 2.543095, 19.195785], [-0.888113, 5.388821, 18.822473], [0.580352, 3.748245, 16.972863], [7.925561, 1.307686, 16.599349], [-0.878911, 4.954322, 14.750194], [6.466657, 2.513648, 14.376805], [7.935269, 0.872906, 12.526722], [-0.863402, 3.718708, 12.154424], [6.475908, 2.085964, 10.294849], [0.610677, 4.923877, 9.936301], [-0.85499, 3.313298, 8.056637], [6.421674, 5.629296, 30.185687]]}, "relaxed_by_dft_angstrom": {"symbols": ["Ti", "Ti", "Ti", "Ti", "Ti", "Ti", "Ti", "Ti", "Ti", "Ti", "Ti", "Ti", "Ti", "Ti", "Ti", "Ti", "Ti", "Ti", "Ti", "Ti", "Ti", "Ti", "Ti", "Ti", "Ti", "Ti", "Ti", "Ti", "Ti", "Ti", "Ti", "Ti", "Ti", "Ti", "Ti", "Ti", "Ti", "Ti", "Ti", "Ti", "Ti", "Ti", "Ti", "Ti", "Ti", "Ti", "Ti", "Ti", "Ti", "Ti", "Ti", "Ti", "Ti", "Ti", "Ti", "Ti", "Ti", "Ti", "Ti", "Ti", "Ti", "Ti", "Ti", "Ti", "Ti", "Ti", "Ti", "Ti", "Ti", "Ti", "Ti", "Ti", "Ti", "Ti", "Ti", "Ti", "Ti", "Ti", "Ti", "Ti", "Ti", "Ti", "Ti", "Ti", "H"], "cell": [[8.8053, 0.0, 0.0], [-1.46755, 5.287906, 0.0], [-0.073378, 0.969449, 31.313173]], "positions": [[3.498487, 5.400643, 23.638831], [3.500072, 1.702798, 25.532568], [2.026663, 4.203429, 25.855988], [0.55669, 2.958977, 27.973073], [3.488214, 5.75361, 27.904317], [2.020379, 4.275738, 30.076679], [0.594102, 1.7374, 30.359697], [3.552914, 4.527373, 1.004725], [2.084959, 2.006021, 1.262697], [0.612141, 0.510376, 3.420594], [3.553442, 3.314715, 3.392659], [2.087352, 2.046376, 5.500196], [3.549083, 4.554526, 5.817324], [0.613397, 0.848369, 7.712874], [2.034544, 2.93844, 23.296226], [0.569062, 1.329411, 21.415201], [3.509381, 4.168124, 21.056865], [2.042843, 2.539902, 19.1968], [2.048094, 5.384833, 18.826323], [3.517233, 3.748024, 16.973686], [2.055681, 1.307296, 16.600916], [2.056672, 4.956121, 14.750076], [0.595195, 2.515538, 14.37711], [2.063614, 0.876465, 12.525457], [2.069791, 3.721825, 12.153691], [0.60352, 2.08951, 10.293875], [3.544285, 4.927661, 9.9341], [2.077739, 3.315831, 8.054652], [6.43683, 5.405114, 23.633071], [6.436864, 1.691881, 25.524942], [4.967497, 4.195721, 25.850017], [3.495262, 2.953925, 27.976664], [6.431518, 5.723688, 27.893073], [4.930387, 4.26516, 30.082964], [3.487614, 1.744721, 30.369379], [6.491224, 4.591233, 1.022195], [5.034346, 2.008329, 1.269916], [3.555536, 0.523678, 3.417272], [6.488909, 3.29945, 3.384932], [5.019054, 2.048303, 5.498444], [6.483774, 4.552421, 5.815281], [3.549792, 0.848169, 7.714553], [4.971119, 2.93551, 23.293732], [3.504574, 1.328554, 21.416805], [6.444568, 4.167668, 21.055088], [4.977358, 2.539073, 19.196883], [4.983566, 5.384911, 18.8261], [6.452052, 3.747889, 16.973984], [4.990579, 1.307236, 16.601072], [4.99164, 4.956107, 14.75036], [3.530203, 2.515323, 14.377426], [4.99907, 0.876564, 12.525352], [5.00518, 3.721528, 12.154207], [3.538832, 2.089304, 10.294338], [6.478836, 4.928316, 9.934606], [5.012542, 3.317397, 8.05279], [0.563615, 5.405904, 23.641183], [0.560578, 1.69822, 25.536347], [-0.910751, 4.201664, 25.850671], [6.429828, 2.944748, 27.956029], [0.561482, 5.748778, 27.908589], [-0.880507, 4.255369, 30.072469], [6.380227, 1.743943, 30.360002], [0.635184, 4.533218, 1.0107], [7.955647, 2.034971, 1.285608], [6.499242, 0.512669, 3.412598], [0.629607, 3.308653, 3.393054], [7.958022, 2.046666, 5.499988], [0.617732, 4.552913, 5.818048], [6.48506, 0.848843, 7.712962], [7.908025, 2.93697, 23.295367], [6.440216, 1.328481, 21.417139], [0.574575, 4.168904, 21.058838], [7.913782, 2.539825, 19.196312], [-0.885896, 5.385065, 18.825312], [0.582119, 3.74802, 16.972787], [7.925597, 1.307103, 16.600801], [-0.878424, 4.956273, 14.750094], [6.465297, 2.515436, 14.377761], [7.933758, 0.876804, 12.525545], [-0.865462, 3.721841, 12.153521], [6.473088, 2.090033, 10.293418], [0.609004, 4.928219, 9.93418], [-0.857762, 3.316614, 8.054488], [6.427012, 5.651544, 30.170689]]}}, {"cell": "(10-11) twin boundary with one H", "site": "interstitial, with like sites only 2.94 Å apart, 6 neighbours at 2.07–2.13 Å and the next at 3.45", "energy_from_the_grain_eV": -0.008, "k_mesh": [4, 6, 1], "energy_eV": -210382.6300823968, "stress_GPa": [[1.8281, 0.0139, -0.1065], [0.0139, -0.4966, 0.2658], [-0.1065, 0.2658, -0.6393]], "total_site_moment_bohr_magnetons": 0.0, "start_made_by": "relaxation in the learned potential PET-MAD", "start_angstrom": {"symbols": ["Ti", "Ti", "Ti", "Ti", "Ti", "Ti", "Ti", "Ti", "Ti", "Ti", "Ti", "Ti", "Ti", "Ti", "Ti", "Ti", "Ti", "Ti", "Ti", "Ti", "Ti", "Ti", "Ti", "Ti", "Ti", "Ti", "Ti", "Ti", "Ti", "Ti", "Ti", "Ti", "Ti", "Ti", "Ti", "Ti", "Ti", "Ti", "Ti", "Ti", "Ti", "Ti", "Ti", "Ti", "Ti", "Ti", "Ti", "Ti", "Ti", "Ti", "Ti", "Ti", "Ti", "Ti", "Ti", "Ti", "Ti", "Ti", "Ti", "Ti", "Ti", "Ti", "Ti", "Ti", "Ti", "Ti", "Ti", "Ti", "Ti", "Ti", "Ti", "Ti", "Ti", "Ti", "Ti", "Ti", "Ti", "Ti", "Ti", "Ti", "Ti", "Ti", "Ti", "Ti", "H"], "cell": [[8.8053, 0.0, 0.0], [-1.46755, 5.287906, 0.0], [-0.073378, 0.969449, 31.313173]], "positions": [[3.495478, 5.418115, 23.640273], [3.495577, 1.710774, 25.538008], [2.024524, 4.219078, 25.854462], [0.553231, 2.960257, 27.962127], [3.493918, 5.75241, 27.931584], [2.023486, 4.265048, 30.07217], [0.55705, 1.732943, 30.353865], [3.568108, 4.531783, 0.989897], [2.094426, 2.004079, 1.26701], [0.622306, 0.513326, 3.413515], [3.562485, 3.296601, 3.388894], [2.09126, 2.032825, 5.499419], [3.557926, 4.548348, 5.805817], [0.621453, 0.839584, 7.721433], [2.031881, 2.950337, 23.298997], [0.565199, 1.340173, 21.420732], [3.505418, 4.178532, 21.060692], [2.039009, 2.545328, 19.202943], [2.044899, 5.391333, 18.829327], [3.513715, 3.750381, 16.980558], [2.052683, 1.309399, 16.606876], [2.053414, 4.955868, 14.759422], [0.593917, 2.513701, 14.385154], [2.060687, 0.872902, 12.536073], [2.068726, 3.717563, 12.167183], [0.599055, 2.09049, 10.29319], [3.547651, 4.925232, 9.939727], [2.082221, 3.315246, 8.054704], [6.430586, 5.418362, 23.63999], [6.430809, 1.710767, 25.537457], [4.959899, 4.21909, 25.854973], [3.487644, 2.9599, 27.96333], [6.429525, 5.752691, 27.932475], [4.957597, 4.264561, 30.071679], [3.491013, 1.73288, 30.356452], [6.496423, 4.533662, 0.98288], [5.03243, 1.999278, 1.26674], [3.564417, 0.50965, 3.403261], [6.489348, 3.306845, 3.379525], [5.008097, 2.022611, 5.487952], [6.490472, 4.589133, 5.781649], [3.552389, 0.82755, 7.72319], [4.967132, 2.950272, 23.299468], [3.500741, 1.340224, 21.420602], [6.440126, 4.178464, 21.060862], [4.974052, 2.545426, 19.201841], [4.980122, 5.391189, 18.829466], [6.448286, 3.749889, 16.978745], [4.988596, 1.309995, 16.605604], [4.988754, 4.955235, 14.756165], [3.529034, 2.515507, 14.384223], [4.995041, 0.873522, 12.533506], [5.004245, 3.718165, 12.157251], [3.537245, 2.091484, 10.293812], [6.479116, 4.913915, 9.936304], [4.992727, 3.304649, 8.073215], [0.560562, 5.418189, 23.640264], [0.560198, 1.71095, 25.537482], [-0.910891, 4.219351, 25.854797], [6.422817, 2.959832, 27.961639], [0.559647, 5.752679, 27.931271], [-0.910701, 4.264584, 30.069894], [6.42528, 1.732915, 30.35371], [0.626061, 4.532908, 0.987595], [7.964788, 2.002228, 1.26506], [6.503615, 0.521046, 3.423867], [0.621194, 3.299262, 3.387981], [7.987198, 2.048788, 5.492994], [0.626766, 4.563888, 5.804464], [6.499749, 0.809579, 7.727599], [7.902092, 2.95048, 23.299015], [6.435443, 1.340194, 21.420597], [0.570133, 4.178716, 21.060638], [7.908729, 2.545229, 19.201973], [-0.890519, 5.391391, 18.829392], [0.578187, 3.749836, 16.980956], [7.92257, 1.309415, 16.605569], [-0.880671, 4.954114, 14.757348], [6.463784, 2.514355, 14.37957], [7.93534, 0.869887, 12.533047], [-0.864291, 3.713653, 12.158505], [6.475323, 2.077803, 10.303328], [0.613851, 4.92398, 9.949858], [-0.833139, 3.327137, 8.072672], [6.489138, 2.669979, 6.775986]]}, "relaxed_by_dft_angstrom": {"symbols": ["Ti", "Ti", "Ti", "Ti", "Ti", "Ti", "Ti", "Ti", "Ti", "Ti", "Ti", "Ti", "Ti", "Ti", "Ti", "Ti", "Ti", "Ti", "Ti", "Ti", "Ti", "Ti", "Ti", "Ti", "Ti", "Ti", "Ti", "Ti", "Ti", "Ti", "Ti", "Ti", "Ti", "Ti", "Ti", "Ti", "Ti", "Ti", "Ti", "Ti", "Ti", "Ti", "Ti", "Ti", "Ti", "Ti", "Ti", "Ti", "Ti", "Ti", "Ti", "Ti", "Ti", "Ti", "Ti", "Ti", "Ti", "Ti", "Ti", "Ti", "Ti", "Ti", "Ti", "Ti", "Ti", "Ti", "Ti", "Ti", "Ti", "Ti", "Ti", "Ti", "Ti", "Ti", "Ti", "Ti", "Ti", "Ti", "Ti", "Ti", "Ti", "Ti", "Ti", "Ti", "H"], "cell": [[8.8053, 0.0, 0.0], [-1.46755, 5.287906, 0.0], [-0.073378, 0.969449, 31.313173]], "positions": [[3.49785, 5.413996, 23.64175], [3.497649, 1.709063, 25.538242], [2.026686, 4.215015, 25.856767], [0.559371, 2.956846, 27.963193], [3.492322, 5.747293, 27.930549], [2.024883, 4.26042, 30.076492], [0.555255, 1.731461, 30.351183], [3.566755, 4.527468, 0.989857], [2.092687, 1.995313, 1.271611], [0.616401, 0.51268, 3.41402], [3.56509, 3.297073, 3.383749], [2.096231, 2.047713, 5.478059], [3.546799, 4.567865, 5.820382], [0.61699, 0.832676, 7.70303], [2.034441, 2.946015, 23.300814], [0.567616, 1.335087, 21.422159], [3.507213, 4.173718, 21.061661], [2.040471, 2.541366, 19.202607], [2.046555, 5.387268, 18.831384], [3.513531, 3.747166, 16.981202], [2.053529, 1.306844, 16.6061], [2.055615, 4.956076, 14.755574], [0.592776, 2.516271, 14.388032], [2.064169, 0.879987, 12.539319], [2.06721, 3.721758, 12.157311], [0.599907, 2.092831, 10.291148], [3.547584, 4.932346, 9.935419], [2.066953, 3.317847, 8.072777], [6.433394, 5.41377, 23.642404], [6.432536, 1.709149, 25.53651], [4.961841, 4.215277, 25.856951], [3.493986, 2.955587, 27.964657], [6.427995, 5.748095, 27.931155], [4.958003, 4.26087, 30.072573], [3.491045, 1.726685, 30.354562], [6.496833, 4.531084, 0.981973], [5.029544, 1.993808, 1.26136], [3.559991, 0.507243, 3.39916], [6.495543, 3.300005, 3.368436], [4.99489, 2.049605, 5.482362], [6.481603, 4.58171, 5.761744], [3.540859, 0.837505, 7.715103], [4.968975, 2.946275, 23.300447], [3.502443, 1.334931, 21.422056], [6.44281, 4.1737, 21.062015], [4.976402, 2.541204, 19.204178], [4.981697, 5.386347, 18.830798], [6.450459, 3.747114, 16.979135], [4.988274, 1.307163, 16.607803], [4.991117, 4.955863, 14.760176], [3.530939, 2.51636, 14.386761], [4.991415, 0.877337, 12.534796], [5.002605, 3.723762, 12.16861], [3.543318, 2.105507, 10.298518], [6.4697, 4.920902, 9.937962], [4.981572, 3.304376, 8.072315], [0.563067, 5.414064, 23.642115], [0.562194, 1.709182, 25.537855], [-0.908011, 4.215409, 25.857487], [6.428912, 2.955864, 27.961714], [0.55858, 5.74907, 27.931078], [-0.911198, 4.262525, 30.071754], [6.424079, 1.729222, 30.34908], [0.626032, 4.52732, 0.985084], [7.964271, 2.000619, 1.257604], [6.502717, 0.518938, 3.411861], [0.621751, 3.296128, 3.379108], [7.987301, 2.057219, 5.494352], [0.628436, 4.568825, 5.804833], [6.493088, 0.838164, 7.749895], [7.904659, 2.946162, 23.301487], [6.438029, 1.334763, 21.422293], [0.572241, 4.173477, 21.061673], [7.910465, 2.541279, 19.203255], [-0.888859, 5.386601, 18.831458], [0.580418, 3.747886, 16.980996], [7.924882, 1.306634, 16.607614], [-0.882545, 4.955007, 14.756961], [6.465023, 2.512376, 14.38065], [7.93933, 0.876447, 12.529955], [-0.859395, 3.721864, 12.161731], [6.47326, 2.090312, 10.320705], [0.613507, 4.935424, 9.951422], [-0.822793, 3.304189, 8.083366], [6.486051, 2.703275, 6.767444]]}}, {"cell": "(10-11) twin boundary with one H", "site": "interstitial, with like sites only 2.92 Å apart, 6 neighbours at 2.05–2.16 Å and the next at 3.45", "energy_from_the_grain_eV": 0.006, "k_mesh": [4, 6, 1], "energy_eV": -210382.61637332116, "stress_GPa": [[1.8858, 0.0221, -0.1112], [0.0221, -0.4949, 0.3119], [-0.1112, 0.3119, -0.6673]], "total_site_moment_bohr_magnetons": 0.0, "start_made_by": "relaxation in the learned potential PET-MAD", "start_angstrom": {"symbols": ["Ti", "Ti", "Ti", "Ti", "Ti", "Ti", "Ti", "Ti", "Ti", "Ti", "Ti", "Ti", "Ti", "Ti", "Ti", "Ti", "Ti", "Ti", "Ti", "Ti", "Ti", "Ti", "Ti", "Ti", "Ti", "Ti", "Ti", "Ti", "Ti", "Ti", "Ti", "Ti", "Ti", "Ti", "Ti", "Ti", "Ti", "Ti", "Ti", "Ti", "Ti", "Ti", "Ti", "Ti", "Ti", "Ti", "Ti", "Ti", "Ti", "Ti", "Ti", "Ti", "Ti", "Ti", "Ti", "Ti", "Ti", "Ti", "Ti", "Ti", "Ti", "Ti", "Ti", "Ti", "Ti", "Ti", "Ti", "Ti", "Ti", "Ti", "Ti", "Ti", "Ti", "Ti", "Ti", "Ti", "Ti", "Ti", "Ti", "Ti", "Ti", "Ti", "Ti", "Ti", "H"], "cell": [[8.8053, 0.0, 0.0], [-1.46755, 5.287906, 0.0], [-0.073378, 0.969449, 31.313173]], "positions": [[3.498356, 5.417794, 23.63638], [3.492453, 1.712729, 25.533491], [2.024656, 4.221384, 25.849236], [0.561224, 2.954457, 27.950026], [3.49394, 5.754351, 27.92238], [2.046514, 4.281922, 30.059509], [0.557657, 1.703135, 30.341402], [3.563093, 4.545281, 1.001713], [2.114945, 2.003637, 1.290975], [0.624831, 0.522471, 3.412885], [3.553805, 3.298542, 3.393957], [2.085469, 2.04533, 5.50912], [3.548032, 4.552742, 5.823553], [0.61406, 0.846904, 7.723681], [2.035868, 2.950641, 23.294485], [0.568138, 1.339703, 21.416594], [3.508335, 4.178016, 21.056732], [2.042219, 2.544367, 19.198053], [2.048545, 5.390632, 18.824862], [3.516917, 3.749262, 16.976033], [2.056046, 1.309127, 16.602195], [2.057257, 4.954859, 14.754344], [0.596611, 2.514655, 14.380084], [2.065382, 0.873267, 12.531376], [2.071406, 3.719471, 12.158556], [0.605132, 2.085905, 10.301742], [3.545448, 4.9247, 9.941016], [2.080048, 3.313517, 8.063185], [6.431863, 5.41748, 23.633492], [6.43561, 1.711287, 25.532886], [4.962763, 4.216116, 25.847948], [3.488996, 2.966299, 27.962938], [6.431722, 5.750225, 27.931827], [4.958938, 4.269362, 30.077922], [3.486683, 1.731358, 30.357852], [6.496959, 4.532672, 0.998587], [5.024703, 1.994668, 1.278517], [3.55192, 0.513805, 3.424612], [6.494645, 3.297729, 3.393502], [5.020878, 2.047914, 5.508492], [6.491189, 4.551299, 5.822948], [3.551779, 0.84655, 7.722949], [4.969757, 2.950117, 23.294463], [3.50387, 1.339545, 21.415681], [6.443313, 4.177775, 21.055476], [4.976914, 2.54485, 19.197669], [4.983009, 5.390666, 18.8248], [6.451931, 3.749472, 16.976393], [4.991254, 1.308966, 16.602113], [4.992387, 4.955064, 14.754328], [3.53171, 2.514558, 14.380047], [5.000633, 0.873364, 12.53164], [5.006726, 3.71918, 12.15877], [3.540329, 2.086255, 10.300965], [6.479772, 4.924485, 9.940759], [5.013885, 3.313912, 8.061977], [0.564282, 5.417126, 23.63276], [0.564787, 1.711405, 25.524826], [-0.907128, 4.2187, 25.84732], [6.429836, 2.965487, 27.962483], [0.55351, 5.741559, 27.943554], [-0.936603, 4.260393, 30.065464], [6.420548, 1.718749, 30.354726], [0.620685, 4.560895, 1.015037], [7.937128, 1.982108, 1.29693], [6.489701, 0.509679, 3.434059], [0.617118, 3.309572, 3.406415], [7.958986, 2.042646, 5.507204], [0.613554, 4.552624, 5.831613], [6.485285, 0.846236, 7.720062], [7.903593, 2.950513, 23.293255], [6.438194, 1.33933, 21.415425], [0.573209, 4.178124, 21.054698], [7.912235, 2.544559, 19.197883], [-0.887041, 5.390763, 18.825064], [0.58173, 3.749374, 16.976356], [7.926384, 1.30917, 16.602097], [-0.877704, 4.954903, 14.754245], [6.466724, 2.514768, 14.380407], [7.935096, 0.873398, 12.531578], [-0.863878, 3.719663, 12.158386], [6.475307, 2.086013, 10.299708], [0.610203, 4.924327, 9.939846], [-0.857527, 3.313389, 8.061955], [0.62586, 2.64729, 0.021634]]}, "relaxed_by_dft_angstrom": {"symbols": ["Ti", "Ti", "Ti", "Ti", "Ti", "Ti", "Ti", "Ti", "Ti", "Ti", "Ti", "Ti", "Ti", "Ti", "Ti", "Ti", "Ti", "Ti", "Ti", "Ti", "Ti", "Ti", "Ti", "Ti", "Ti", "Ti", "Ti", "Ti", "Ti", "Ti", "Ti", "Ti", "Ti", "Ti", "Ti", "Ti", "Ti", "Ti", "Ti", "Ti", "Ti", "Ti", "Ti", "Ti", "Ti", "Ti", "Ti", "Ti", "Ti", "Ti", "Ti", "Ti", "Ti", "Ti", "Ti", "Ti", "Ti", "Ti", "Ti", "Ti", "Ti", "Ti", "Ti", "Ti", "Ti", "Ti", "Ti", "Ti", "Ti", "Ti", "Ti", "Ti", "Ti", "Ti", "Ti", "Ti", "Ti", "Ti", "Ti", "Ti", "Ti", "Ti", "Ti", "Ti", "H"], "cell": [[8.8053, 0.0, 0.0], [-1.46755, 5.287906, 0.0], [-0.073378, 0.969449, 31.313173]], "positions": [[3.499412, 5.414775, 23.640917], [3.495119, 1.711601, 25.537253], [2.027333, 4.219677, 25.850351], [0.556088, 2.962178, 27.949369], [3.494309, 5.756126, 27.917477], [2.058098, 4.262591, 30.065458], [0.558602, 1.711565, 30.309035], [3.567174, 4.551088, 1.005447], [2.118895, 2.004495, 1.271194], [0.62885, 0.515918, 3.425936], [3.550854, 3.299182, 3.388851], [2.085555, 2.051253, 5.510871], [3.547401, 4.553401, 5.8224], [0.611499, 0.852055, 7.722667], [2.038205, 2.945143, 23.295861], [0.570181, 1.33348, 21.4175], [3.510601, 4.172298, 21.059672], [2.044589, 2.541045, 19.198953], [2.050948, 5.386212, 18.825975], [3.518886, 3.74754, 16.975458], [2.056257, 1.307534, 16.60275], [2.057178, 4.9561, 14.753784], [0.594761, 2.515745, 14.380175], [2.063878, 0.877476, 12.529467], [2.06957, 3.723433, 12.157683], [0.602832, 2.091473, 10.301126], [3.543658, 4.930929, 9.938716], [2.077637, 3.318919, 8.061978], [6.433643, 5.410923, 23.635748], [6.43624, 1.710629, 25.53404], [4.964123, 4.215623, 25.857779], [3.491162, 2.966522, 27.968861], [6.435071, 5.747805, 27.93028], [4.951575, 4.260917, 30.067062], [3.487317, 1.717745, 30.362159], [6.496324, 4.546285, 0.994281], [5.032066, 2.003113, 1.289378], [3.548571, 0.516225, 3.42616], [6.492479, 3.297508, 3.387578], [5.019518, 2.048407, 5.498661], [6.488523, 4.552429, 5.819187], [3.549999, 0.853107, 7.720692], [4.971086, 2.944322, 23.298522], [3.505721, 1.33398, 21.416112], [6.445533, 4.171914, 21.057166], [4.979024, 2.541438, 19.198388], [4.984225, 5.386753, 18.827173], [6.453412, 3.749008, 16.976429], [4.991789, 1.307426, 16.603102], [4.991852, 4.956604, 14.753338], [3.530229, 2.515022, 14.38001], [4.999417, 0.877276, 12.529267], [5.004618, 3.722592, 12.158052], [3.538108, 2.092115, 10.299274], [6.477921, 4.93005, 9.940327], [5.012555, 3.319708, 8.057918], [0.566842, 5.411974, 23.633772], [0.565536, 1.708486, 25.527074], [-0.907213, 4.212777, 25.845569], [6.432788, 2.964848, 27.967589], [0.549492, 5.748112, 27.930504], [-0.940553, 4.259534, 30.085246], [6.416467, 1.712942, 30.350993], [0.61974, 4.552464, 1.047405], [7.925543, 2.001439, 1.290982], [6.489333, 0.507904, 3.438963], [0.622253, 3.301852, 3.407071], [7.956308, 2.044353, 5.506089], [0.612805, 4.555544, 5.829366], [6.484229, 0.849255, 7.715523], [7.906005, 2.945111, 23.294462], [6.439983, 1.333101, 21.417724], [0.575509, 4.172557, 21.055314], [7.914071, 2.540597, 19.198757], [-0.885537, 5.386554, 18.826973], [0.583581, 3.748285, 16.976265], [7.926464, 1.307929, 16.602655], [-0.877916, 4.956496, 14.75369], [6.464755, 2.516489, 14.380982], [7.932693, 0.877818, 12.530465], [-0.866248, 3.722984, 12.157487], [6.473041, 2.091732, 10.296768], [0.608161, 4.93055, 9.93894], [-0.859864, 3.318886, 8.060579], [0.62586, 2.64729, 0.021633]]}}, {"cell": "clean Σ7(0001) twist boundary", "k_mesh": [5, 5, 1], "energy_eV": -210364.32520815844, "stress_GPa": [[0.4088, 0.0046, 0.0438], [0.0046, 0.4026, -0.0083], [0.0438, -0.0083, -0.0734]], "total_site_moment_bohr_magnetons": 0.0, "start_made_by": "relaxation in the learned potential PET-MAD", "start_angstrom": {"symbols": ["Ti", "Ti", "Ti", "Ti", "Ti", "Ti", "Ti", "Ti", "Ti", "Ti", "Ti", "Ti", "Ti", "Ti", "Ti", "Ti", "Ti", "Ti", "Ti", "Ti", "Ti", "Ti", "Ti", "Ti", "Ti", "Ti", "Ti", "Ti", "Ti", "Ti", "Ti", "Ti", "Ti", "Ti", "Ti", "Ti", "Ti", "Ti", "Ti", "Ti", "Ti", "Ti", "Ti", "Ti", "Ti", "Ti", "Ti", "Ti", "Ti", "Ti", "Ti", "Ti", "Ti", "Ti", "Ti", "Ti", "Ti", "Ti", "Ti", "Ti", "Ti", "Ti", "Ti", "Ti", "Ti", "Ti", "Ti", "Ti", "Ti", "Ti", "Ti", "Ti", "Ti", "Ti", "Ti", "Ti", "Ti", "Ti", "Ti", "Ti", "Ti", "Ti", "Ti", "Ti"], "cell": [[7.33775, 2.541871, 0.0], [1.46755, 7.625613, 0.0], [-0.807153, 4.109358, 27.962689]], "positions": [[0.026623, 4.550749, 22.176398], [5.825414, 6.242931, 24.492771], [1.443164, 7.153359, 22.154396], [-0.039264, 6.23098, 24.472934], [2.839313, 9.519885, 22.172895], [1.373653, 8.772107, 24.494245], [2.772875, 4.527202, 22.146873], [2.87773, 11.276286, 24.491378], [4.385766, 6.988224, 22.151148], [2.867953, 6.221687, 24.470263], [5.801226, 9.612466, 22.259482], [4.328165, 8.735731, 24.47146], [7.204472, 12.22364, 22.175711], [5.783534, 11.327519, 24.471704], [-0.05712, 4.52746, 26.816563], [8.087363, 9.731562, 1.180415], [1.414667, 7.071048, 26.822029], [0.752149, 2.10999, 1.174958], [2.874695, 9.606024, 26.821847], [2.220345, 4.650887, 1.187647], [4.339095, 12.153985, 26.8162], [3.68633, 7.198532, 1.180938], [4.343913, 7.060491, 26.81604], [3.691148, 2.105037, 1.180778], [5.809898, 9.608135, 26.809331], [5.155548, 4.652999, 1.175131], [7.278094, 12.149033, 26.82202], [6.615577, 7.187975, 1.174949], [2.20483, 8.016091, 3.504207], [8.003621, 9.708273, 5.82058], [2.246709, 2.931503, 3.525274], [0.825771, 2.035382, 5.821267], [3.702078, 5.523291, 3.525518], [2.229017, 4.646557, 5.737496], [5.16229, 8.037336, 3.526715], [3.644477, 7.270799, 5.84583], [5.152513, 2.982736, 3.5056], [5.257368, 9.73182, 5.850105], [6.65659, 5.486916, 3.502733], [5.19093, 4.739137, 5.824083], [8.069507, 8.028043, 3.524044], [6.587079, 7.105664, 5.842582], [1.187914, 5.883676, 19.805427], [6.852117, 8.249996, 17.506863], [4.00826, 4.930708, 19.802612], [2.271343, 4.645324, 17.484077], [0.864103, 8.848567, 19.831449], [6.462654, 11.196822, 17.506618], [3.422934, 7.851151, 19.801925], [1.804136, 7.528878, 17.486944], [6.150036, 6.64869, 19.827175], [4.536603, 6.490963, 17.485551], [3.073543, 10.793614, 19.823926], [-0.062819, 2.831692, 17.508059], [5.809677, 9.610839, 19.71884], [4.107738, 9.386911, 17.505388], [1.18703, 5.976793, 15.156475], [6.843214, 8.282229, 12.840503], [3.912207, 4.888755, 15.156302], [2.230226, 4.648986, 12.827987], [8.110665, 11.428146, 15.162122], [6.428339, 11.178031, 12.840684], [3.492051, 7.798444, 15.161759], [1.814521, 7.558761, 12.834696], [6.215722, 6.700261, 15.162282], [4.538192, 6.460579, 12.835219], [1.601905, 3.080992, 15.156294], [-0.080422, 2.830876, 12.834856], [5.800017, 9.610037, 15.168991], [4.118037, 9.370268, 12.840676], [1.178126, 6.009026, 10.490115], [6.842329, 8.375347, 8.191551], [3.922505, 4.872112, 10.49159], [2.220566, 4.648183, 8.278138], [8.093062, 11.42733, 10.488919], [4.9567, 3.465408, 8.173052], [3.493641, 7.768059, 10.511427], [1.880207, 7.610332, 8.169803], [6.226108, 6.730145, 10.510034], [4.607309, 6.407872, 8.195053], [1.567589, 3.0622, 10.49036], [7.16614, 5.410455, 8.165529], [5.7589, 9.613698, 10.512901], [4.021983, 9.328314, 8.194366]]}, "relaxed_by_dft_angstrom": {"symbols": ["Ti", "Ti", "Ti", "Ti", "Ti", "Ti", "Ti", "Ti", "Ti", "Ti", "Ti", "Ti", "Ti", "Ti", "Ti", "Ti", "Ti", "Ti", "Ti", "Ti", "Ti", "Ti", "Ti", "Ti", "Ti", "Ti", "Ti", "Ti", "Ti", "Ti", "Ti", "Ti", "Ti", "Ti", "Ti", "Ti", "Ti", "Ti", "Ti", "Ti", "Ti", "Ti", "Ti", "Ti", "Ti", "Ti", "Ti", "Ti", "Ti", "Ti", "Ti", "Ti", "Ti", "Ti", "Ti", "Ti", "Ti", "Ti", "Ti", "Ti", "Ti", "Ti", "Ti", "Ti", "Ti", "Ti", "Ti", "Ti", "Ti", "Ti", "Ti", "Ti", "Ti", "Ti", "Ti", "Ti", "Ti", "Ti", "Ti", "Ti", "Ti", "Ti", "Ti", "Ti"], "cell": [[7.33775, 2.541871, 0.0], [1.46755, 7.625613, 0.0], [-0.807153, 4.109358, 27.962689]], "positions": [[0.007538, 4.531087, 22.194856], [5.830472, 6.239214, 24.503041], [1.451933, 7.139139, 22.212168], [-0.025719, 6.205534, 24.46635], [2.840224, 9.545436, 22.193443], [1.378052, 8.770845, 24.504069], [2.784829, 4.533236, 22.210653], [2.882158, 11.272352, 24.502992], [4.376082, 6.989799, 22.211891], [2.869798, 6.218972, 24.490351], [5.806058, 9.609981, 22.290383], [4.308313, 8.737464, 24.465899], [7.233891, 12.211301, 22.194242], [5.804477, 11.345759, 24.466899], [-0.050602, 4.526741, 26.825124], [8.080845, 9.732282, 1.171854], [1.408092, 7.073894, 26.839852], [0.749481, 2.105907, 1.159146], [2.868053, 9.599207, 26.83786], [2.221505, 4.652288, 1.194995], [4.342495, 12.149384, 26.834923], [3.684075, 7.195319, 1.170644], [4.346168, 7.063703, 26.826334], [3.687748, 2.109639, 1.162055], [5.808738, 9.606734, 26.801983], [5.16219, 4.659815, 1.159118], [7.280762, 12.153115, 26.837832], [6.622151, 7.185128, 1.157126], [2.199771, 8.019809, 3.493937], [8.022705, 9.727936, 5.802122], [2.225766, 2.913264, 3.530079], [0.796352, 2.047722, 5.802736], [3.72193, 5.521559, 3.531079], [2.224185, 4.649041, 5.706595], [5.160445, 8.040051, 3.506627], [3.654161, 7.269223, 5.785087], [5.148085, 2.986671, 3.493986], [5.245414, 9.725786, 5.786325], [6.652191, 5.488178, 3.492909], [5.190019, 4.713587, 5.803535], [8.055962, 8.053489, 3.530628], [6.578311, 7.119883, 5.78481], [1.196551, 5.907739, 19.784879], [6.871194, 8.244237, 17.512423], [3.976363, 4.930169, 19.78408], [2.26679, 4.645786, 17.474254], [0.855242, 8.858607, 19.767669], [6.449977, 11.221532, 17.511423], [3.433357, 7.825809, 19.783466], [1.798564, 7.526868, 17.47533], [6.159613, 6.646559, 19.766432], [4.530526, 6.489388, 17.475281], [3.060123, 10.783664, 19.766154], [-0.06554, 2.829856, 17.487971], [5.804268, 9.610326, 19.68794], [4.085717, 9.368309, 17.511972], [1.190667, 5.967999, 15.140462], [6.839576, 8.291023, 12.856516], [3.911244, 4.893536, 15.140491], [2.229669, 4.650717, 12.820639], [8.1058, 11.425136, 15.143399], [6.421177, 11.177827, 12.858508], [3.485732, 7.800195, 15.153199], [1.815423, 7.554941, 12.844989], [6.21482, 6.704081, 15.151989], [4.544511, 6.458828, 12.843779], [1.609066, 3.081195, 15.13847], [-0.075557, 2.833887, 12.853579], [5.800575, 9.608305, 15.176339], [4.118999, 9.365486, 12.856487], [1.159049, 6.014785, 10.484555], [6.833692, 8.351283, 8.212099], [3.944527, 4.890713, 10.485006], [2.225975, 4.648697, 8.309038], [8.095783, 11.429166, 10.509007], [4.970121, 3.475358, 8.230824], [3.499718, 7.769634, 10.521697], [1.87063, 7.612464, 8.230546], [6.23168, 6.732154, 10.521648], [4.596886, 6.433213, 8.213512], [1.580266, 3.03749, 10.485555], [7.175001, 5.400415, 8.229309], [5.763454, 9.613237, 10.522724], [4.05388, 9.328853, 8.212898]]}}, {"cell": "Σ7(0001) twist boundary with one H", "site": "interstitial, 6 neighbours at 2.08–2.13 Å and the next at 3.50", "energy_from_the_grain_eV": -0.182, "k_mesh": [5, 5, 1], "energy_eV": -210380.98499168953, "stress_GPa": [[0.3396, 0.0054, 0.0364], [0.0054, 0.3338, -0.0123], [0.0364, -0.0123, -0.1778]], "total_site_moment_bohr_magnetons": 0.0, "start_made_by": "relaxation in the learned potential PET-MAD", "start_angstrom": {"symbols": ["Ti", "Ti", "Ti", "Ti", "Ti", "Ti", "Ti", "Ti", "Ti", "Ti", "Ti", "Ti", "Ti", "Ti", "Ti", "Ti", "Ti", "Ti", "Ti", "Ti", "Ti", "Ti", "Ti", "Ti", "Ti", "Ti", "Ti", "Ti", "Ti", "Ti", "Ti", "Ti", "Ti", "Ti", "Ti", "Ti", "Ti", "Ti", "Ti", "Ti", "Ti", "Ti", "Ti", "Ti", "Ti", "Ti", "Ti", "Ti", "Ti", "Ti", "Ti", "Ti", "Ti", "Ti", "Ti", "Ti", "Ti", "Ti", "Ti", "Ti", "Ti", "Ti", "Ti", "Ti", "Ti", "Ti", "Ti", "Ti", "Ti", "Ti", "Ti", "Ti", "Ti", "Ti", "Ti", "Ti", "Ti", "Ti", "Ti", "Ti", "Ti", "Ti", "Ti", "Ti", "H"], "cell": [[7.33775, 2.541871, 0.0], [1.46755, 7.625613, 0.0], [-0.807153, 4.109358, 27.962689]], "positions": [[0.000501, 4.538397, 22.208453], [5.828013, 6.24573, 24.5173], [1.433866, 7.148424, 22.238149], [-0.034992, 6.212993, 24.473996], [2.838436, 9.557417, 22.201948], [1.37911, 8.78371, 24.51656], [2.790293, 4.527019, 22.233818], [2.879948, 11.28631, 24.513949], [4.391735, 7.013698, 22.241841], [2.866504, 6.23034, 24.507621], [5.80669, 9.623968, 22.292692], [4.30523, 8.756559, 24.471829], [7.242934, 12.218057, 22.200937], [5.809194, 11.357294, 24.472841], [-0.049226, 4.536397, 26.8362], [8.080287, 9.741263, 1.182539], [1.405664, 7.081883, 26.850718], [0.747646, 2.114729, 1.169493], [2.867274, 9.607211, 26.848702], [2.220951, 4.66163, 1.206355], [4.34452, 12.157247, 26.845102], [3.683733, 7.20452, 1.181719], [4.346101, 7.075262, 26.836386], [3.68772, 2.118453, 1.172015], [5.8077, 9.61604, 26.81089], [5.161333, 4.668728, 1.169578], [7.2795, 12.162115, 26.849596], [6.621664, 7.193557, 1.168484], [2.199598, 8.023963, 3.502679], [8.023815, 9.730838, 5.809559], [2.226013, 2.917554, 3.538515], [0.797817, 2.05083, 5.808589], [3.722206, 5.526278, 3.540203], [2.223694, 4.651314, 5.713019], [5.160222, 8.04508, 3.515679], [3.654608, 7.26982, 5.793763], [5.148364, 2.991493, 3.502992], [5.245142, 9.728511, 5.792659], [6.651873, 5.493517, 3.502238], [5.191044, 4.714374, 5.811364], [8.054447, 8.058084, 3.539645], [6.575844, 7.12153, 5.795261], [1.181424, 5.900471, 19.773927], [6.861988, 8.23601, 17.508598], [3.994244, 4.906807, 19.770479], [2.265492, 4.643699, 17.476106], [0.847746, 8.855964, 19.767261], [6.453444, 11.207071, 17.505627], [3.442408, 7.838674, 19.772712], [1.80228, 7.520117, 17.478178], [6.172838, 6.641885, 19.775287], [4.528481, 6.482372, 17.480777], [3.069566, 10.767155, 19.763236], [-0.06742, 2.824656, 17.50041], [5.807639, 9.599158, 19.680766], [4.086738, 9.369662, 17.506085], [1.191506, 5.966261, 15.141153], [6.840511, 8.28677, 12.858127], [3.911006, 4.890217, 15.14112], [2.231108, 4.64616, 12.823185], [8.110328, 11.423915, 15.143262], [6.42369, 11.175071, 12.859836], [3.489017, 7.795129, 15.153815], [1.816648, 7.550787, 12.848789], [6.216731, 6.697526, 15.152529], [4.545603, 6.455366, 12.846677], [1.608047, 3.078637, 15.138458], [-0.073537, 2.8296, 12.855576], [5.802279, 9.605032, 15.170988], [4.119496, 9.362777, 12.85733], [1.162928, 6.011727, 10.489027], [6.840135, 8.348293, 8.219908], [3.947707, 4.889574, 10.487675], [2.231897, 4.646177, 8.312517], [8.099317, 11.425589, 10.511669], [4.976068, 3.470849, 8.234983], [3.503395, 7.768063, 10.525373], [1.875458, 7.607745, 8.239328], [6.234706, 6.729834, 10.525396], [4.602873, 6.431871, 8.215547], [1.583705, 3.036321, 10.48744], [7.179324, 5.398267, 8.235169], [5.766317, 9.611264, 10.524404], [4.058433, 9.325603, 8.216463], [2.867034, 6.22356, 20.968243]]}, "relaxed_by_dft_angstrom": {"symbols": ["Ti", "Ti", "Ti", "Ti", "Ti", "Ti", "Ti", "Ti", "Ti", "Ti", "Ti", "Ti", "Ti", "Ti", "Ti", "Ti", "Ti", "Ti", "Ti", "Ti", "Ti", "Ti", "Ti", "Ti", "Ti", "Ti", "Ti", "Ti", "Ti", "Ti", "Ti", "Ti", "Ti", "Ti", "Ti", "Ti", "Ti", "Ti", "Ti", "Ti", "Ti", "Ti", "Ti", "Ti", "Ti", "Ti", "Ti", "Ti", "Ti", "Ti", "Ti", "Ti", "Ti", "Ti", "Ti", "Ti", "Ti", "Ti", "Ti", "Ti", "Ti", "Ti", "Ti", "Ti", "Ti", "Ti", "Ti", "Ti", "Ti", "Ti", "Ti", "Ti", "Ti", "Ti", "Ti", "Ti", "Ti", "Ti", "Ti", "Ti", "Ti", "Ti", "Ti", "Ti", "H"], "cell": [[7.33775, 2.541871, 0.0], [1.46755, 7.625613, 0.0], [-0.807153, 4.109358, 27.962689]], "positions": [[-0.0048, 4.542449, 22.204814], [5.829084, 6.243158, 24.514261], [1.443286, 7.147159, 22.226931], [-0.029854, 6.222273, 24.477887], [2.849703, 9.560902, 22.200881], [1.382066, 8.776569, 24.513632], [2.78562, 4.531955, 22.222643], [2.883133, 11.283504, 24.512486], [4.382886, 7.002471, 22.231027], [2.868912, 6.225036, 24.516929], [5.806178, 9.617472, 22.288493], [4.318176, 8.743947, 24.476421], [7.239242, 12.205769, 22.198217], [5.799615, 11.34639, 24.475745], [-0.050202, 4.534831, 26.831821], [8.08139, 9.738713, 1.180329], [1.405422, 7.081309, 26.848713], [0.748803, 2.110601, 1.169436], [2.868274, 9.606045, 26.844072], [2.22031, 4.658638, 1.202473], [4.34387, 12.153364, 26.843092], [3.682959, 7.201687, 1.178352], [4.348379, 7.072468, 26.835153], [3.687366, 2.116223, 1.175675], [5.808653, 9.614478, 26.814171], [5.160024, 4.666506, 1.168275], [7.279761, 12.159518, 26.843113], [6.622785, 7.192347, 1.166376], [2.199545, 8.025395, 3.502757], [8.022727, 9.734065, 5.811868], [2.22599, 2.920626, 3.535915], [0.79724, 2.055019, 5.810229], [3.719747, 5.527064, 3.536283], [2.222993, 4.655875, 5.714055], [5.159494, 8.045564, 3.516854], [3.655193, 7.276032, 5.792203], [5.147812, 2.991877, 3.50036], [5.244775, 9.731093, 5.791011], [6.651775, 5.494656, 3.500582], [5.187613, 4.719215, 5.810572], [8.055444, 8.059456, 3.536849], [6.575263, 7.125588, 5.790733], [1.167126, 5.900219, 19.794811], [6.872748, 8.242429, 17.499177], [3.997961, 4.899751, 19.789744], [2.265889, 4.642469, 17.480781], [0.836957, 8.859925, 19.764519], [6.448781, 11.215599, 17.49626], [3.445487, 7.852219, 19.79302], [1.801227, 7.524733, 17.483887], [6.173516, 6.653634, 19.770015], [4.534104, 6.484783, 17.485541], [3.06483, 10.764117, 19.763235], [-0.065422, 2.827838, 17.492621], [5.804632, 9.605881, 19.677221], [4.088291, 9.363861, 17.498339], [1.194336, 5.967833, 15.144838], [6.84268, 8.286384, 12.856743], [3.910715, 4.891334, 15.144016], [2.233071, 4.647502, 12.822989], [8.114064, 11.419709, 15.14519], [6.424853, 11.175955, 12.85906], [3.488365, 7.792902, 15.157373], [1.818802, 7.55166, 12.846677], [6.21182, 6.697141, 15.154384], [4.546684, 6.456734, 12.845014], [1.609274, 3.083639, 15.140354], [-0.073531, 2.83171, 12.854928], [5.802404, 9.60503, 15.169688], [4.120007, 9.362701, 12.856943], [1.163917, 6.010806, 10.490035], [6.839746, 8.348613, 8.215742], [3.94735, 4.886692, 10.489717], [2.230075, 4.645097, 8.312073], [8.098193, 11.4262, 10.508163], [4.975528, 3.47222, 8.231928], [3.502954, 7.767152, 10.525076], [1.872993, 7.610299, 8.236558], [6.235051, 6.729454, 10.523341], [4.598861, 6.430083, 8.215801], [1.583455, 3.035068, 10.489533], [7.177092, 5.396473, 8.234269], [5.767018, 9.61114, 10.524581], [4.057851, 9.32697, 8.214238], [2.86921, 6.222552, 21.019194]]}}, {"cell": "Σ7(0001) twist boundary with one H", "site": "interstitial, 6 neighbours at 2.03–2.12 Å and the next at 3.52", "energy_from_the_grain_eV": -0.151, "k_mesh": [5, 5, 1], "energy_eV": -210380.9543404227, "stress_GPa": [[0.3079, -0.005, 0.0506], [-0.005, 0.2861, -0.005], [0.0506, -0.005, -0.1327]], "total_site_moment_bohr_magnetons": 0.0, "start_made_by": "relaxation in the learned potential PET-MAD", "start_angstrom": {"symbols": ["Ti", "Ti", "Ti", "Ti", "Ti", "Ti", "Ti", "Ti", "Ti", "Ti", "Ti", "Ti", "Ti", "Ti", "Ti", "Ti", "Ti", "Ti", "Ti", "Ti", "Ti", "Ti", "Ti", "Ti", "Ti", "Ti", "Ti", "Ti", "Ti", "Ti", "Ti", "Ti", "Ti", "Ti", "Ti", "Ti", "Ti", "Ti", "Ti", "Ti", "Ti", "Ti", "Ti", "Ti", "Ti", "Ti", "Ti", "Ti", "Ti", "Ti", "Ti", "Ti", "Ti", "Ti", "Ti", "Ti", "Ti", "Ti", "Ti", "Ti", "Ti", "Ti", "Ti", "Ti", "Ti", "Ti", "Ti", "Ti", "Ti", "Ti", "Ti", "Ti", "Ti", "Ti", "Ti", "Ti", "Ti", "Ti", "Ti", "Ti", "Ti", "Ti", "Ti", "Ti", "H"], "cell": [[7.33775, 2.541871, 0.0], [1.46755, 7.625613, 0.0], [-0.807153, 4.109358, 27.962689]], "positions": [[0.032878, 4.494107, 22.166051], [5.828374, 6.194497, 24.527385], [1.471476, 7.123795, 22.214281], [-0.001235, 6.198476, 24.472655], [2.846311, 9.527508, 22.196165], [1.37318, 8.754897, 24.518638], [2.799094, 4.503637, 22.242442], [2.879299, 11.24836, 24.512632], [4.366225, 6.956346, 22.178214], [2.865458, 6.211491, 24.495311], [5.819619, 9.620968, 22.286846], [4.290446, 8.736024, 24.478141], [7.235884, 12.190963, 22.214834], [5.81046, 11.333595, 24.479711], [-0.053036, 4.513293, 26.826244], [8.081162, 9.720025, 1.181078], [1.413571, 7.058056, 26.844512], [0.748567, 2.096085, 1.165229], [2.866307, 9.586745, 26.844013], [2.223057, 4.638549, 1.20786], [4.340753, 12.134818, 26.835186], [3.685667, 7.183917, 1.178121], [4.348644, 7.045742, 26.82722], [3.687221, 2.094267, 1.171472], [5.808158, 9.585871, 26.804041], [5.162844, 4.644236, 1.165698], [7.280136, 12.131558, 26.852908], [6.617784, 7.173016, 1.165475], [2.199227, 8.008153, 3.497813], [8.025295, 9.713809, 5.805315], [2.226187, 2.89694, 3.540032], [0.793821, 2.035856, 5.813743], [3.722641, 5.508549, 3.538706], [2.225903, 4.632791, 5.713844], [5.161388, 8.028092, 3.515427], [3.653084, 7.254056, 5.785008], [5.146764, 2.973566, 3.503035], [5.249723, 9.711739, 5.802049], [6.651995, 5.475512, 3.500233], [5.192027, 4.703532, 5.809585], [8.057186, 8.038665, 3.537615], [6.580456, 7.110131, 5.794599], [1.199649, 5.92554, 19.779667], [6.867712, 8.266301, 17.509929], [3.973039, 4.958065, 19.807258], [2.268338, 4.662011, 17.486411], [0.861255, 8.8865, 19.785365], [6.449933, 11.252094, 17.515668], [3.434009, 7.853026, 19.770984], [1.788013, 7.548552, 17.479394], [6.156766, 6.68397, 19.74156], [4.52166, 6.507514, 17.472786], [3.058655, 10.805734, 19.790944], [-0.062262, 2.845847, 17.492262], [5.808552, 9.636853, 19.683276], [4.08647, 9.38941, 17.50894], [1.192584, 5.98586, 15.142491], [6.839553, 8.306298, 12.861429], [3.908869, 4.913243, 15.144285], [2.229522, 4.666362, 12.825076], [8.105523, 11.445601, 15.14783], [6.420755, 11.194369, 12.86265], [3.484646, 7.822102, 15.154343], [1.813836, 7.569979, 12.848889], [6.212136, 6.722438, 15.152051], [4.543013, 6.475414, 12.847258], [1.608777, 3.102948, 15.143085], [-0.075805, 2.849031, 12.859049], [5.801746, 9.630211, 15.178642], [4.117918, 9.381323, 12.861135], [1.159262, 6.02887, 10.489367], [6.83456, 8.35776, 8.216754], [3.946535, 4.904973, 10.488049], [2.229029, 4.662394, 8.314194], [8.097493, 11.440993, 10.51399], [4.972906, 3.480547, 8.240376], [3.499188, 7.782856, 10.524569], [1.873626, 7.622785, 8.231154], [6.232185, 6.745619, 10.527211], [4.602237, 6.44434, 8.215486], [1.582104, 3.05424, 10.492186], [7.181618, 5.409485, 8.240288], [5.764136, 9.625635, 10.529115], [4.053471, 9.341526, 8.223947], [5.831088, 7.896668, 23.32769]]}, "relaxed_by_dft_angstrom": {"symbols": ["Ti", "Ti", "Ti", "Ti", "Ti", "Ti", "Ti", "Ti", "Ti", "Ti", "Ti", "Ti", "Ti", "Ti", "Ti", "Ti", "Ti", "Ti", "Ti", "Ti", "Ti", "Ti", "Ti", "Ti", "Ti", "Ti", "Ti", "Ti", "Ti", "Ti", "Ti", "Ti", "Ti", "Ti", "Ti", "Ti", "Ti", "Ti", "Ti", "Ti", "Ti", "Ti", "Ti", "Ti", "Ti", "Ti", "Ti", "Ti", "Ti", "Ti", "Ti", "Ti", "Ti", "Ti", "Ti", "Ti", "Ti", "Ti", "Ti", "Ti", "Ti", "Ti", "Ti", "Ti", "Ti", "Ti", "Ti", "Ti", "Ti", "Ti", "Ti", "Ti", "Ti", "Ti", "Ti", "Ti", "Ti", "Ti", "Ti", "Ti", "Ti", "Ti", "Ti", "Ti", "H"], "cell": [[7.33775, 2.541871, 0.0], [1.46755, 7.625613, 0.0], [-0.807153, 4.109358, 27.962689]], "positions": [[0.031203, 4.519056, 22.183322], [5.830012, 6.17995, 24.510294], [1.473384, 7.145204, 22.200006], [0.014355, 6.211202, 24.465808], [2.828168, 9.546304, 22.184213], [1.377831, 8.753347, 24.529355], [2.777545, 4.529267, 22.221494], [2.895858, 11.237323, 24.526488], [4.352832, 6.959159, 22.192638], [2.859439, 6.209915, 24.494624], [5.802105, 9.635571, 22.286675], [4.275551, 8.740014, 24.462947], [7.228174, 12.193497, 22.178261], [5.818392, 11.346335, 24.484387], [-0.049349, 4.507401, 26.823945], [8.080453, 9.718736, 1.179656], [1.404152, 7.054781, 26.850217], [0.748898, 2.08827, 1.166216], [2.874826, 9.575977, 26.851086], [2.224962, 4.633128, 1.21415], [4.346944, 12.134323, 26.845684], [3.679531, 7.184283, 1.180178], [4.347319, 7.049701, 26.824732], [3.694916, 2.094221, 1.171091], [5.809734, 9.589762, 26.801465], [5.167344, 4.641865, 1.16672], [7.28728, 12.137808, 26.853608], [6.620055, 7.161079, 1.168571], [2.197675, 8.007676, 3.50088], [8.025093, 9.716765, 5.809725], [2.226774, 2.898932, 3.53648], [0.793871, 2.041544, 5.815441], [3.721493, 5.511248, 3.537204], [2.224523, 4.639517, 5.715082], [5.162667, 8.028748, 3.51897], [3.656067, 7.26465, 5.787504], [5.145352, 2.974554, 3.503829], [5.247846, 9.714012, 5.793087], [6.653436, 5.475885, 3.501688], [5.187382, 4.705816, 5.811725], [8.055737, 8.039589, 3.536614], [6.575499, 7.113203, 5.792821], [1.196466, 5.914877, 19.792976], [6.869091, 8.263041, 17.516005], [3.981088, 4.944255, 19.808198], [2.266946, 4.663832, 17.480249], [0.864438, 8.873033, 19.768899], [6.449224, 11.242378, 17.512398], [3.440337, 7.835992, 19.78319], [1.795247, 7.546796, 17.476948], [6.161152, 6.65168, 19.764359], [4.525701, 6.505329, 17.47402], [3.05639, 10.798689, 19.772449], [-0.061026, 2.846342, 17.494539], [5.808896, 9.629189, 19.693243], [4.086549, 9.387889, 17.513405], [1.191264, 5.986611, 15.147854], [6.840343, 8.307999, 12.86117], [3.909741, 4.911498, 15.146541], [2.229678, 4.669525, 12.825879], [8.103769, 11.444123, 15.146811], [6.420774, 11.19569, 12.86343], [3.483713, 7.820454, 15.156411], [1.816012, 7.572205, 12.84992], [6.212654, 6.723162, 15.155311], [4.545514, 6.477572, 12.847219], [1.6098, 3.100826, 15.144038], [-0.075431, 2.853249, 12.858761], [5.801576, 9.628651, 15.181068], [4.11935, 9.383194, 12.860889], [1.16084, 6.02756, 10.491751], [6.836206, 8.357227, 8.215004], [3.945331, 4.903348, 10.490752], [2.228437, 4.659351, 8.313488], [8.098423, 11.440701, 10.509846], [4.975573, 3.483599, 8.2401], [3.499164, 7.782691, 10.524135], [1.87077, 7.625456, 8.233591], [6.231503, 6.745886, 10.526585], [4.596767, 6.442704, 8.215659], [1.582221, 3.053078, 10.493124], [7.177594, 5.407997, 8.238415], [5.764656, 9.626111, 10.528268], [4.05438, 9.341885, 8.218773], [5.841852, 7.892227, 23.321849]]}}, {"cell": "Σ7(0001) twist boundary with one H", "site": "interstitial, 6 neighbours at 2.07–2.10 Å and the next at 3.50", "energy_from_the_grain_eV": -0.094, "k_mesh": [5, 5, 1], "energy_eV": -210380.89643054374, "stress_GPa": [[0.307, 0.0109, 0.0465], [0.0109, 0.3042, -0.0061], [0.0465, -0.0061, -0.1467]], "total_site_moment_bohr_magnetons": 0.0, "start_made_by": "relaxation in the learned potential PET-MAD", "start_angstrom": {"symbols": ["Ti", "Ti", "Ti", "Ti", "Ti", "Ti", "Ti", "Ti", "Ti", "Ti", "Ti", "Ti", "Ti", "Ti", "Ti", "Ti", "Ti", "Ti", "Ti", "Ti", "Ti", "Ti", "Ti", "Ti", "Ti", "Ti", "Ti", "Ti", "Ti", "Ti", "Ti", "Ti", "Ti", "Ti", "Ti", "Ti", "Ti", "Ti", "Ti", "Ti", "Ti", "Ti", "Ti", "Ti", "Ti", "Ti", "Ti", "Ti", "Ti", "Ti", "Ti", "Ti", "Ti", "Ti", "Ti", "Ti", "Ti", "Ti", "Ti", "Ti", "Ti", "Ti", "Ti", "Ti", "Ti", "Ti", "Ti", "Ti", "Ti", "Ti", "Ti", "Ti", "Ti", "Ti", "Ti", "Ti", "Ti", "Ti", "Ti", "Ti", "Ti", "Ti", "Ti", "Ti", "H"], "cell": [[7.33775, 2.541871, 0.0], [1.46755, 7.625613, 0.0], [-0.807153, 4.109358, 27.962689]], "positions": [[0.00039, 4.537532, 22.208608], [5.823045, 6.244061, 24.515017], [1.453482, 7.141597, 22.226019], [-0.036578, 6.215422, 24.47481], [2.835672, 9.550432, 22.20011], [1.374187, 8.778968, 24.517776], [2.775728, 4.543918, 22.216298], [2.876146, 11.279971, 24.513623], [4.370148, 6.982198, 22.219169], [2.863349, 6.22471, 24.501566], [5.799828, 9.614973, 22.285811], [4.304484, 8.744409, 24.473447], [7.23131, 12.211611, 22.206406], [5.797082, 11.348857, 24.475455], [-0.05523, 4.532504, 26.832901], [8.076623, 9.738485, 1.180079], [1.402701, 7.078483, 26.849056], [0.744423, 2.111938, 1.167153], [2.864133, 9.604748, 26.8454], [2.217111, 4.659025, 1.204014], [4.33873, 12.154433, 26.843245], [3.679798, 7.201762, 1.17943], [4.340883, 7.070152, 26.834002], [3.684026, 2.115756, 1.170483], [5.803394, 9.611872, 26.80938], [5.157559, 4.665701, 1.16764], [7.275074, 12.157791, 26.846641], [6.617776, 7.191108, 1.166441], [2.196731, 8.022223, 3.500154], [8.022242, 9.730165, 5.8087], [2.223127, 2.915783, 3.536933], [0.795593, 2.049312, 5.806966], [3.718939, 5.524188, 3.537775], [2.221053, 4.649935, 5.711922], [5.15726, 8.043025, 3.513936], [3.652501, 7.268401, 5.792149], [5.145783, 2.989686, 3.501155], [5.243491, 9.727586, 5.79092], [6.648975, 5.491875, 3.499979], [5.188539, 4.714139, 5.809482], [8.051582, 8.056364, 3.537486], [6.573757, 7.120697, 5.794477], [1.185062, 5.906866, 19.807727], [6.874433, 8.236329, 17.51937], [3.998101, 4.911725, 19.805988], [2.263005, 4.623654, 17.46157], [0.863221, 8.862743, 19.780585], [6.461275, 11.221292, 17.516484], [3.452181, 7.849632, 19.803018], [1.789804, 7.551896, 17.467171], [6.17049, 6.646499, 19.776339], [4.562312, 6.487984, 17.465583], [3.075722, 10.778907, 19.768515], [-0.059174, 2.829765, 17.490858], [5.817783, 9.608711, 19.68633], [4.090587, 9.371492, 17.516885], [1.198549, 5.971557, 15.145711], [6.841173, 8.292345, 12.860624], [3.911962, 4.893935, 15.143455], [2.230867, 4.649016, 12.82302], [8.104867, 11.431273, 15.145188], [6.424744, 11.173248, 12.861667], [3.491925, 7.79703, 15.158695], [1.821392, 7.554323, 12.849839], [6.227029, 6.707818, 15.15345], [4.548021, 6.455433, 12.847013], [1.612536, 3.073511, 15.140099], [-0.071506, 2.831395, 12.853567], [5.806655, 9.60918, 15.189971], [4.126406, 9.365073, 12.860264], [1.16433, 6.013281, 10.489948], [6.841003, 8.348515, 8.21931], [3.949281, 4.890331, 10.488071], [2.232702, 4.646877, 8.31264], [8.099698, 11.427228, 10.511389], [4.976656, 3.470769, 8.233157], [3.5053, 7.769525, 10.526217], [1.875826, 7.607969, 8.239157], [6.237193, 6.731682, 10.525568], [4.603812, 6.432448, 8.214873], [1.585033, 3.036267, 10.48722], [7.179821, 5.398659, 8.233978], [5.767598, 9.612471, 10.525099], [4.058601, 9.325781, 8.215568], [2.871752, 6.223965, 18.64465]]}, "relaxed_by_dft_angstrom": {"symbols": ["Ti", "Ti", "Ti", "Ti", "Ti", "Ti", "Ti", "Ti", "Ti", "Ti", "Ti", "Ti", "Ti", "Ti", "Ti", "Ti", "Ti", "Ti", "Ti", "Ti", "Ti", "Ti", "Ti", "Ti", "Ti", "Ti", "Ti", "Ti", "Ti", "Ti", "Ti", "Ti", "Ti", "Ti", "Ti", "Ti", "Ti", "Ti", "Ti", "Ti", "Ti", "Ti", "Ti", "Ti", "Ti", "Ti", "Ti", "Ti", "Ti", "Ti", "Ti", "Ti", "Ti", "Ti", "Ti", "Ti", "Ti", "Ti", "Ti", "Ti", "Ti", "Ti", "Ti", "Ti", "Ti", "Ti", "Ti", "Ti", "Ti", "Ti", "Ti", "Ti", "Ti", "Ti", "Ti", "Ti", "Ti", "Ti", "Ti", "Ti", "Ti", "Ti", "Ti", "Ti", "H"], "cell": [[7.33775, 2.541871, 0.0], [1.46755, 7.625613, 0.0], [-0.807153, 4.109358, 27.962689]], "positions": [[0.014614, 4.541006, 22.198086], [5.823181, 6.243505, 24.510858], [1.43004, 7.134003, 22.22653], [-0.035507, 6.211243, 24.479321], [2.834668, 9.538681, 22.193175], [1.376419, 8.773719, 24.513903], [2.796151, 4.527109, 22.218408], [2.879187, 11.279504, 24.509729], [4.370913, 7.010813, 22.223129], [2.865823, 6.221792, 24.484519], [5.800758, 9.613026, 22.29445], [4.306783, 8.745032, 24.477261], [7.220568, 12.220936, 22.195849], [5.801843, 11.344692, 24.479081], [-0.054866, 4.52925, 26.830173], [8.076927, 9.735799, 1.178559], [1.405533, 7.078551, 26.84699], [0.746966, 2.108317, 1.167293], [2.863965, 9.605474, 26.843076], [2.217583, 4.654551, 1.201573], [4.33846, 12.153708, 26.840546], [3.679536, 7.198733, 1.176425], [4.342256, 7.067382, 26.832297], [3.684608, 2.113484, 1.167743], [5.804425, 9.611407, 26.812159], [5.158031, 4.662133, 1.166281], [7.277889, 12.156838, 26.842417], [6.618612, 7.188437, 1.163377], [2.195906, 8.023632, 3.500893], [8.021809, 9.731661, 5.811778], [2.222694, 2.917432, 3.535275], [0.793417, 2.053386, 5.811539], [3.716978, 5.52526, 3.534751], [2.220534, 4.653641, 5.713354], [5.157862, 8.042524, 3.516598], [3.653813, 7.276379, 5.788841], [5.144634, 2.990236, 3.499388], [5.243561, 9.726864, 5.788809], [6.649051, 5.492655, 3.499863], [5.183124, 4.717123, 5.809095], [8.052859, 8.056803, 3.535279], [6.57197, 7.124731, 5.787846], [1.16862, 5.918489, 19.806555], [6.863293, 8.229348, 17.509982], [3.992543, 4.894977, 19.801775], [2.258345, 4.612342, 17.47705], [0.866352, 8.866763, 19.795889], [6.476135, 11.215435, 17.508273], [3.462147, 7.853923, 19.798402], [1.780304, 7.558683, 17.481029], [6.167152, 6.635718, 19.794078], [4.578823, 6.496249, 17.480445], [3.052341, 10.788281, 19.791002], [-0.060811, 2.83006, 17.484716], [5.808494, 9.610551, 19.692255], [4.087161, 9.391803, 17.508353], [1.196681, 5.96874, 15.153351], [6.851372, 8.295501, 12.856351], [3.919167, 4.889566, 15.152987], [2.2365, 4.652148, 12.824566], [8.116729, 11.424052, 15.141063], [6.420161, 11.178354, 12.859352], [3.494227, 7.799354, 15.166098], [1.825786, 7.552811, 12.849385], [6.220846, 6.699592, 15.148074], [4.549034, 6.45736, 12.846765], [1.614423, 3.083684, 15.135233], [-0.069001, 2.834595, 12.846111], [5.808806, 9.606892, 15.180193], [4.127452, 9.357856, 12.85718], [1.166112, 6.01167, 10.489796], [6.83958, 8.348661, 8.21388], [3.949459, 4.889228, 10.489129], [2.229976, 4.646121, 8.31147], [8.098723, 11.426273, 10.508702], [4.977531, 3.473585, 8.232582], [3.504256, 7.768158, 10.525091], [1.872651, 7.613971, 8.235583], [6.235893, 6.732786, 10.52464], [4.597025, 6.432311, 8.21556], [1.586984, 3.036431, 10.490565], [7.176384, 5.39752, 8.237075], [5.768805, 9.612635, 10.524651], [4.057783, 9.329311, 8.213006], [2.875052, 6.220958, 18.673088]]}}], "run_times": ["r²SCAN lattice constants in the DFT code (2 atoms): 86 s on 16 vCPUs (Intel Xeon).", "r²SCAN equation of state in the DFT code (2 atoms): 23 s on 16 vCPUs (Intel Xeon).", "vibrations with the learned potential PET-MAD (96 atoms): 45 s on 16 vCPUs (AMD EPYC).", "search for sites, and vibrations, with the learned potential PET-MAD, 4 runs (84 to 112 atoms): 180 to 552 s each on 16 vCPUs (AMD EPYC, Intel Xeon).", "r²SCAN relaxation, 16 runs (84 to 113 atoms): 31 to 1,127 s each on 16 vCPUs (AMD EPYC, Intel Xeon).", "search for the boundary's structure with the learned potential PET-MAD, 3 runs (84 to 112 atoms): 113 to 236 s each on 16 vCPUs (AMD EPYC, Intel Xeon)."]}